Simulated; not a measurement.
{"material": "Os on AlP(110)", "family": "semiconductors under one contact", "design": {"semiconductor": "AlP", "face": "(110)", "contact": "Os"}, "name": "Os on AlP(110)", "semiconductor": "AlP", "semiconductor_face": "(110)", "contact": "Os", "contact_structure": "hcp", "contact_space_group": "P6_3/mmc", "spin": "none, so any magnetic order is left out", "terminating_element": null, "segregated_element": null, "method": "Periodic cells of alternating semiconductor and contact, each with two interfaces and its own orientation of the contact, which takes the strain. The learned potential PET-MAD chose each cell's endings and arrangement. Our DFT code then relaxed all but the semiconductor's middle in r²SCAN (PAW, 480 eV). A barrier joins r²SCAN's Fermi level to the bulk's HSE06 band edges through the electrostatic potential in that middle, with spin–orbit coupling in the valence edge. It and the interface energy are means of the cell's two interfaces. The interface energy is against the bulk semiconductor and the strained contact, whose strain energy is the learned potential's, at the chemical potentials given, which are in the middle of any range that is left free, and against the pure element for any added atoms. That with no reservoir has each cell at the potentials that favour it least, of those that the two crystals allow. A relaxation has settled once its forces are under 0.12 eV/Å and the next step promises under 0.03 eV, or once they are under 0.35 eV/Å and two steps have gained under 0.03 eV.", "check_against_measurements": {"summary": "The calculated electron barriers were compared with 84 published values, for cleanly laid metals and a few silicides on 16 semiconductors, and their difference between two semiconductors under one contact was 0.42 eV off (root mean square), or 0.38 eV without two partly finished cases. Diamond, SiC, GaN and ZnO were then set aside, as their barriers had been 0.6 to 1.2 eV off in separate checks of changing the contact, and on the other eleven it was 0.30 eV off, against 0.58 eV for predicting none, with barriers that were 0.16 eV too low on average, and nearly 0.4 eV on ZnS, ZnTe and CdTe. The difference between two contacts on one III–V crystal was worse than predicting none, and so was that between two nitrides or other such compounds on Si or Ge. On Ge, counting a later comparison, six of the seven contacts that were calculated under 0.35 eV measure 0.49 to 0.60. The ordered alloys, InAs, GaSb, AlSb, AlP, BP, BAs, BeTe, CdSe, the polar faces of CdS, compound contacts on any of these but Si and Ge, hole barriers, interface energies and the effect of changing the face are unchecked.", "properties": {"electron barrier": {"bar": "missed, with an error in a change of 0.42 eV, against a bar of 0.40 and 1.50 for predicting no change, once two partly finished cases are counted", "least_change_taken_as_resolved": "0.45 eV"}}, "failed": {"a barrier's change between two contacts on one III–V crystal": "an error in a change of 0.22 eV, against a bar of 0.40 and 0.17 for predicting no change", "a barrier's change between two nitrides or other such compounds on Si or Ge": "an error in a change of 0.36 eV, against a bar of 0.40 and 0.26 for predicting no change"}}, "notes": ["every interface is clean and at 0 K; the search lets the outer 3 to 4 Å of each crystal mix, which for a reactive metal can take up most or all of the contact, as that may be only 11 Å thick", "the search is short and can miss the lowest arrangement, and the barriers have no image lowering or band bending", "the k-mesh is shifted to leave out the zone's centre, so states at a band's very edge aren't sampled; a negative barrier means that the Fermi level lies in the band, and its size is rough", "VASP supplied the band edges' small steps from the k-mesh to the true extrema, and the spin–orbit shift"], "electron_barrier_eV": 0.43, "hole_barrier_eV": 1.83, "hse06_band_gap_eV": 2.26, "interface_energy_J_per_m2": 1.73, "interface_energy_with_no_reservoir_J_per_m2": 1.82, "values_are": "means over the cells", "cells_without_a_result": 0, "barrier_standard_error_eV": 0.08, "barrier_standard_error_is": "from these cells' scatter", "chemical_potentials_against_the_elements_eV": {"Al": -0.75, "P": -0.75, "Os": 0.0}, "cells": [{"contact_face": "(10-11)", "contact_strains_percent": [4.6, 0.1], "area_angstrom2": 84.7, "formula": "Al60Os84P62", "electron_barrier_eV": 0.36, "hole_barrier_eV": 1.9, "interface_energy_J_per_m2": 1.4, "k_mesh": [4, 2, 1], "largest_force_eV_per_angstrom": 0.042, "relaxation_settled": true, "thickest_mixed_layer_angstrom": 0.0, "contact_atoms": 84, "contact_atoms_over_3.6_angstrom_from_the_semiconductors": 51, "structure_from_the_learned_potential": {"lattice_angstrom": [[3.869, 5.472, 0.0], [-11.608, 5.472, 0.0], [3.175, 0.619, 43.352]], "species": ["Os", "Os", "Os", "Os", "Os", "Os", "Os", "Os", "Os", "Os", "Os", "Os", "Os", "Os", "Os", "Os", "Os", "Os", "Os", "Os", "Os", "Os", "Os", "Os", "P", "P", "P", "Al", "Al", "P", "P", "Al", "Al", "Al", "Al", "Al", "P", "P", "Al", "P", "P", "P", "P", "P", "P", "Al", "Al", "Al", "Al", "Al", "Al", "Al", "Al", "P", "P", "P", "P", "Al", "P", "Al", "P", "Al", "P", "Al", "P", "Al", "P", "Al", "P", "Al", "P", "Al", "P", "Al", "P", "Al", "P", "Al", "P", "Al", "P", "Al", "P", "Al", "P", "Al", "P", "Al", "P", "Al", "P", "Al", "P", "Al", "P", "Al", "P", "Al", "P", "Al", "P", "Al", "P", "Al", "P", "Al", "P", "Al", "P", "Al", "P", "Al", "P", "P", "P", "P", "P", "Al", "Al", "Al", "Al", "Al", "Al", "Al", "Al", "P", "P", "P", "P", "P", "Al", "P", "P", "P", "Al", "Al", "Al", "Al", "Al", "P", "P", "Al", "Al", "P", "P", "P", "Os", "Os", "Os", "Os", "Os", "Os", "Os", "Os", "Os", "Os", "Os", "Os", "Os", "Os", "Os", "Os", "Os", "Os", "Os", "Os", "Os", "Os", "Os", "Os", "Os", "Os", "Os", "Os", "Os", "Os", "Os", "Os", "Os", "Os", "Os", "Os", "Os", "Os", "Os", "Os", "Os", "Os", "Os", "Os", "Os", "Os", "Os", "Os", "Os", "Os", "Os", "Os", "Os", "Os", "Os", "Os", "Os", "Os", "Os", "Os"], "cartesian_positions_angstrom": [[-5.452, 8.238, -17.785], [-4.815, 5.508, -17.769], [-9.968, 5.51, -17.755], [-4.161, 2.77, -17.759], [0.373, 5.513, -17.745], [1.006, 2.785, -17.739], [-2.881, 7.544, -17.435], [-2.252, 4.795, -17.419], [-1.58, 2.023, -17.391], [-7.396, 4.771, -17.393], [-8.049, 7.507, -17.397], [2.933, 4.807, -17.37], [-0.425, 3.861, -15.746], [-1.046, 6.594, -15.741], [-6.832, 9.306, -15.725], [-6.205, 6.584, -15.695], [-5.576, 3.869, -15.639], [0.265, 1.129, -15.55], [-3.618, 5.85, -15.461], [-8.816, 5.872, -15.444], [-4.288, 8.573, -15.405], [-3.043, 3.1, -15.376], [-9.46, 8.567, -15.368], [1.507, 5.89, -15.302], [-2.623, 7.496, -14.095], [-1.275, 2.282, -14.077], [-5.985, 8.046, -13.914], [-8.202, 10.248, -13.872], [-7.198, 4.903, -13.865], [0.044, 6.984, -13.712], [-9.78, 6.991, -13.665], [0.615, 4.369, -13.589], [-4.187, 4.484, -13.585], [-2.018, 8.085, -11.732], [-1.871, 2.687, -11.704], [-5.805, 8.467, -11.611], [-7.635, 4.23, -11.601], [-7.855, 9.648, -11.583], [-9.643, 8.054, -11.485], [-3.897, 3.941, -11.406], [0.068, 3.989, -11.402], [-5.772, 6.943, -9.76], [-1.954, 6.779, -9.744], [-1.931, 1.389, -9.706], [-9.654, 6.739, -9.58], [-7.651, 5.513, -9.64], [-3.908, 5.486, -9.629], [-7.783, 10.945, -9.617], [0.028, 5.501, -9.607], [-1.93, 8.181, -7.776], [-1.94, 2.766, -7.752], [-5.78, 8.242, -7.753], [-9.677, 8.193, -7.699], [-7.696, 4.111, -7.744], [-3.89, 4.108, -7.72], [-7.748, 9.558, -7.721], [0.009, 4.108, -7.711], [-7.72, 5.474, -5.795], [-5.797, 6.856, -5.828], [-3.874, 5.478, -5.786], [-1.935, 6.836, -5.826], [-0.006, 0.002, -5.791], [-9.669, 6.82, -5.791], [0.003, 5.482, -5.782], [-1.934, 1.379, -5.828], [-5.804, 8.208, -3.869], [-7.738, 4.104, -3.869], [-5.804, 2.736, -3.869], [-3.869, 4.104, -3.869], [1.935, 2.736, -3.869], [-7.738, 9.576, -3.869], [-1.935, 2.736, -3.869], [0.0, 4.104, -3.869], [-7.738, 5.472, -1.935], [-5.804, 6.84, -1.935], [-3.869, 5.472, -1.935], [-1.935, 6.84, -1.935], [0.0, 0.0, -1.935], [-9.673, 6.84, -1.935], [0.0, 5.472, -1.935], [-1.935, 1.368, -1.935], [-5.804, 8.208, 0.0], [-7.738, 4.104, 0.0], [-5.804, 2.736, 0.0], [-3.869, 4.104, 0.0], [1.935, 2.736, 0.0], [-7.738, 9.576, 0.0], [-1.935, 2.736, 0.0], [0.0, 4.104, 0.0], [-7.738, 5.472, 1.935], [-5.804, 6.84, 1.935], [-3.869, 5.472, 1.935], [-1.935, 6.84, 1.935], [0.0, 0.0, 1.935], [-9.673, 6.84, 1.935], [0.0, 5.472, 1.935], [-1.935, 1.368, 1.935], [-5.804, 8.208, 3.869], [-7.738, 4.104, 3.869], [-5.804, 2.736, 3.869], [-3.869, 4.104, 3.869], [1.935, 2.736, 3.869], [-7.738, 9.576, 3.869], [-1.935, 2.736, 3.869], [0.0, 4.104, 3.869], [-7.73, 5.474, 5.79], [-5.804, 6.85, 5.815], [-3.882, 5.466, 5.792], [-1.944, 6.822, 5.811], [-0.013, -0.002, 5.799], [-9.675, 6.823, 5.805], [0.005, 5.481, 5.783], [-1.933, 1.382, 5.836], [-3.896, 4.069, 7.713], [0.01, 4.113, 7.712], [-7.709, 4.099, 7.728], [-7.769, 9.57, 7.745], [-5.8, 8.243, 7.724], [-9.69, 8.19, 7.726], [-1.931, 2.751, 7.78], [-1.945, 8.156, 7.756], [-7.69, 5.53, 9.598], [0.061, 5.486, 9.62], [-3.912, 5.415, 9.627], [-7.84, 10.96, 9.655], [-9.7, 6.742, 9.627], [-5.77, 6.889, 9.678], [-1.958, 6.73, 9.704], [-1.952, 1.466, 9.797], [0.16, 4.021, 11.467], [-5.789, 8.422, 11.475], [-3.979, 3.988, 11.527], [-7.679, 4.219, 11.538], [-7.851, 9.558, 11.56], [-9.601, 7.981, 11.599], [-2.07, 8.112, 11.603], [-1.872, 2.834, 11.838], [0.408, 5.092, 13.502], [-4.549, 5.034, 13.535], [-5.656, 7.88, 13.723], [-9.487, 6.872, 13.8], [-7.299, 4.671, 13.838], [-8.273, 9.965, 13.862], [-2.404, 7.452, 13.979], [-1.386, 1.781, 14.043], [-1.967, 4.524, 14.139], [0.416, 0.858, 15.319], [-6.022, 6.308, 15.337], [-0.882, 6.308, 15.339], [-5.374, 3.591, 15.393], [-0.239, 3.529, 15.422], [-6.653, 9.02, 15.45], [-4.116, 8.29, 15.536], [1.679, 5.558, 15.585], [-9.267, 8.29, 15.666], [-2.83, 2.823, 15.674], [-8.657, 5.595, 15.673], [-3.465, 5.579, 15.686], [-6.814, 4.623, 17.354], [-8.105, 10.138, 17.355], [-7.446, 7.376, 17.372], [-1.631, 4.631, 17.378], [-1.014, 1.875, 17.38], [-2.307, 7.391, 17.378], [0.26, 6.631, 17.734], [-10.046, 6.653, 17.74], [-4.896, 6.653, 17.738], [0.933, 3.911, 17.741], [-5.514, 9.4, 17.74], [-4.234, 3.934, 17.753], [2.067, 5.701, 19.448], [-2.445, 2.956, 19.441], [-3.091, 5.714, 19.441], [-3.737, 8.436, 19.438], [-8.252, 5.705, 19.447], [-8.891, 8.434, 19.441], [-0.536, 4.964, 19.783], [-1.177, 7.703, 19.78], [-5.694, 4.972, 19.77], [-6.339, 7.702, 19.791], [-6.983, 10.436, 19.776], [0.116, 2.226, 19.781], [0.626, 6.751, 21.482], [-3.896, 4.021, 21.48], [-4.535, 6.756, 21.484], [-5.185, 9.496, 21.49], [-9.693, 6.754, 21.489], [1.266, 4.016, 21.49], [-1.976, 6.026, 21.835], [-6.495, 3.292, 21.839], [-7.134, 6.024, 21.841], [-7.782, 8.762, 21.842], [-0.68, 0.551, 21.844], [-1.333, 3.286, 21.839], [-4.69, 2.343, 23.53], [-5.335, 5.081, 23.544], [-5.975, 7.82, 23.534], [-10.49, 5.074, 23.558], [0.474, 2.347, 23.547], [-0.172, 5.078, 23.526], [-3.425, 7.081, 23.875], [-7.94, 4.35, 23.886], [-8.576, 7.088, 23.893], [2.387, 4.34, 23.89], [-2.126, 1.6, 23.88], [-2.769, 4.343, 23.874]]}, "structure_relaxed_in_r2scan": {"lattice_angstrom": [[3.869, 5.472, 0.0], [-11.608, 5.472, 0.0], [3.132, 0.622, 43.353]], "species": ["Os", "Os", "Os", "Os", "Os", "Os", "Os", "Os", "Os", "Os", "Os", "Os", "Os", "Os", "Os", "Os", "Os", "Os", "Os", "Os", "Os", "Os", "Os", "Os", "P", "P", "P", "Al", "Al", "P", "P", "Al", "Al", "Al", "Al", "Al", "P", "P", "Al", "P", "P", "P", "P", "P", "P", "Al", "Al", "Al", "Al", "Al", "Al", "Al", "Al", "P", "P", "P", "P", "Al", "P", "Al", "P", "Al", "P", "Al", "P", "Al", "P", "Al", "P", "Al", "P", "Al", "P", "Al", "P", "Al", "P", "Al", "P", "Al", "P", "Al", "P", "Al", "P", "Al", "P", "Al", "P", "Al", "P", "Al", "P", "Al", "P", "Al", "P", "Al", "P", "Al", "P", "Al", "P", "Al", "P", "Al", "P", "Al", "P", "Al", "P", "Al", "P", "P", "P", "P", "P", "Al", "Al", "Al", "Al", "Al", "Al", "Al", "Al", "P", "P", "P", "P", "P", "Al", "P", "P", "P", "Al", "Al", "Al", "Al", "Al", "P", "P", "Al", "Al", "P", "P", "P", "Os", "Os", "Os", "Os", "Os", "Os", "Os", "Os", "Os", "Os", "Os", "Os", "Os", "Os", "Os", "Os", "Os", "Os", "Os", "Os", "Os", "Os", "Os", "Os", "Os", "Os", "Os", "Os", "Os", "Os", "Os", "Os", "Os", "Os", "Os", "Os", "Os", "Os", "Os", "Os", "Os", "Os", "Os", "Os", "Os", "Os", "Os", "Os", "Os", "Os", "Os", "Os", "Os", "Os", "Os", "Os", "Os", "Os", "Os", "Os"], "cartesian_positions_angstrom": [[-5.455, 8.22, -17.795], [-4.821, 5.496, -17.765], [-9.974, 5.482, -17.766], [-4.16, 2.751, -17.766], [0.358, 5.489, -17.754], [1.001, 2.781, -17.754], [-2.869, 7.532, -17.412], [-2.245, 4.807, -17.415], [-1.571, 2.014, -17.382], [-7.384, 4.779, -17.393], [-8.041, 7.515, -17.365], [2.938, 4.791, -17.374], [-0.437, 3.85, -15.755], [-1.044, 6.582, -15.74], [-6.835, 9.288, -15.725], [-6.209, 6.572, -15.713], [-5.586, 3.877, -15.638], [0.267, 1.117, -15.575], [-3.607, 5.835, -15.479], [-8.823, 5.88, -15.472], [-4.273, 8.587, -15.415], [-3.048, 3.117, -15.38], [-9.471, 8.565, -15.387], [1.555, 5.888, -15.304], [-2.636, 7.503, -14.1], [-1.286, 2.299, -14.099], [-5.965, 8.032, -13.941], [-8.188, 10.22, -13.861], [-7.19, 4.942, -13.863], [0.076, 6.975, -13.749], [-9.801, 6.979, -13.699], [0.56, 4.431, -13.597], [-4.175, 4.539, -13.58], [-2.018, 8.106, -11.731], [-1.903, 2.683, -11.722], [-5.801, 8.472, -11.611], [-7.64, 4.236, -11.613], [-7.869, 9.614, -11.576], [-9.666, 8.042, -11.504], [-3.907, 3.945, -11.404], [0.048, 3.972, -11.414], [-5.772, 6.944, -9.756], [-1.948, 6.785, -9.747], [-1.933, 1.387, -9.713], [-9.661, 6.734, -9.584], [-7.652, 5.512, -9.655], [-3.903, 5.493, -9.645], [-7.791, 10.936, -9.632], [0.029, 5.494, -9.636], [-1.931, 8.178, -7.79], [-1.943, 2.763, -7.77], [-5.781, 8.24, -7.763], [-9.681, 8.191, -7.715], [-7.696, 4.114, -7.747], [-3.891, 4.11, -7.73], [-7.75, 9.557, -7.722], [0.006, 4.109, -7.721], [-7.721, 5.473, -5.805], [-5.795, 6.858, -5.824], [-3.873, 5.473, -5.798], [-1.936, 6.84, -5.822], [-0.01, 0.001, -5.801], [-9.672, 6.825, -5.79], [-0.0, 5.478, -5.795], [-1.938, 1.384, -5.826], [-5.804, 8.208, -3.869], [-7.738, 4.104, -3.869], [-5.804, 2.736, -3.869], [-3.869, 4.104, -3.869], [1.935, 2.736, -3.869], [-7.738, 9.576, -3.869], [-1.935, 2.736, -3.869], [0.0, 4.104, -3.869], [-7.738, 5.472, -1.935], [-5.804, 6.84, -1.935], [-3.869, 5.472, -1.935], [-1.935, 6.84, -1.935], [0.0, 0.0, -1.935], [-9.673, 6.84, -1.935], [0.0, 5.472, -1.935], [-1.935, 1.368, -1.935], [-5.804, 8.208, 0.0], [-7.738, 4.104, 0.0], [-5.804, 2.736, 0.0], [-3.869, 4.104, 0.0], [1.935, 2.736, 0.0], [-7.738, 9.576, 0.0], [-1.935, 2.736, 0.0], [0.0, 4.104, 0.0], [-7.738, 5.472, 1.935], [-5.804, 6.84, 1.935], [-3.869, 5.472, 1.935], [-1.935, 6.84, 1.935], [0.0, 0.0, 1.935], [-9.673, 6.84, 1.935], [0.0, 5.472, 1.935], [-1.935, 1.368, 1.935], [-5.804, 8.208, 3.869], [-7.738, 4.104, 3.869], [-5.804, 2.736, 3.869], [-3.869, 4.104, 3.869], [1.935, 2.736, 3.869], [-7.738, 9.576, 3.869], [-1.935, 2.736, 3.869], [0.0, 4.104, 3.869], [-7.728, 5.473, 5.801], [-5.8, 6.853, 5.812], [-3.878, 5.462, 5.803], [-1.94, 6.824, 5.807], [-0.014, -0.005, 5.81], [-9.676, 6.826, 5.801], [0.009, 5.476, 5.797], [-1.932, 1.387, 5.836], [-3.892, 4.064, 7.713], [0.013, 4.113, 7.724], [-7.703, 4.101, 7.733], [-7.767, 9.57, 7.748], [-5.796, 8.247, 7.734], [-9.688, 8.188, 7.738], [-1.928, 2.743, 7.806], [-1.941, 8.148, 7.772], [-7.681, 5.529, 9.614], [0.083, 5.486, 9.645], [-3.91, 5.41, 9.633], [-7.848, 10.957, 9.673], [-9.7, 6.732, 9.622], [-5.761, 6.894, 9.676], [-1.951, 6.718, 9.703], [-1.943, 1.483, 9.827], [0.174, 4.017, 11.475], [-5.772, 8.429, 11.479], [-4.0, 3.982, 11.508], [-7.667, 4.218, 11.543], [-7.84, 9.539, 11.562], [-9.603, 7.98, 11.593], [-2.07, 8.097, 11.614], [-1.876, 2.903, 11.896], [0.401, 5.097, 13.511], [-4.522, 4.997, 13.539], [-5.634, 7.902, 13.758], [-9.492, 6.884, 13.824], [-7.303, 4.707, 13.837], [-8.246, 9.967, 13.858], [-2.352, 7.46, 13.978], [-1.376, 1.811, 14.065], [-1.966, 4.502, 14.123], [0.427, 0.856, 15.346], [-5.995, 6.324, 15.361], [-0.886, 6.302, 15.363], [-5.379, 3.607, 15.4], [-0.234, 3.551, 15.447], [-6.631, 9.029, 15.475], [-4.097, 8.317, 15.535], [1.715, 5.56, 15.58], [-9.259, 8.315, 15.666], [-2.795, 2.861, 15.672], [-8.643, 5.628, 15.682], [-3.446, 5.584, 15.696], [-6.811, 4.631, 17.346], [-8.11, 10.144, 17.351], [-7.436, 7.383, 17.342], [-1.627, 4.624, 17.365], [-1.012, 1.892, 17.367], [-2.305, 7.406, 17.362], [0.271, 6.666, 17.76], [-10.022, 6.683, 17.759], [-4.866, 6.668, 17.75], [0.969, 3.951, 17.752], [-5.495, 9.431, 17.758], [-4.215, 3.955, 17.764], [2.073, 5.699, 19.448], [-2.443, 2.971, 19.453], [-3.094, 5.721, 19.447], [-3.736, 8.443, 19.443], [-8.26, 5.707, 19.458], [-8.898, 8.447, 19.448], [-0.55, 4.972, 19.772], [-1.175, 7.704, 19.772], [-5.705, 4.982, 19.763], [-6.356, 7.7, 19.773], [-6.991, 10.44, 19.778], [0.099, 2.23, 19.783], [0.616, 6.763, 21.488], [-3.905, 4.027, 21.475], [-4.554, 6.758, 21.483], [-5.193, 9.503, 21.491], [-9.704, 6.762, 21.487], [1.25, 4.017, 21.496], [-1.994, 6.031, 21.836], [-6.505, 3.298, 21.845], [-7.149, 6.032, 21.842], [-7.79, 8.768, 21.844], [-0.694, 0.561, 21.845], [-1.35, 3.289, 21.84], [-4.707, 2.335, 23.539], [-5.347, 5.094, 23.546], [-5.979, 7.828, 23.549], [-10.508, 5.078, 23.557], [0.456, 2.36, 23.557], [-0.175, 5.089, 23.532], [-3.448, 7.074, 23.869], [-7.958, 4.361, 23.876], [-8.593, 7.096, 23.893], [2.362, 4.334, 23.89], [-2.156, 1.598, 23.87], [-2.786, 4.35, 23.88]]}}, {"contact_face": "(0001)", "contact_strains_percent": [2.0, -0.1], "area_angstrom2": 105.9, "formula": "Al75Os127P76", "electron_barrier_eV": 0.25, "hole_barrier_eV": 2.01, "interface_energy_J_per_m2": 1.77, "rough_electron_barriers_at_the_semiconductors_upper_and_lower_faces_from_the_field_in_its_middle_eV": [0.35, 0.15], "k_mesh": [6, 2, 1], "largest_force_eV_per_angstrom": 0.217, "relaxation_settled": true, "thickest_mixed_layer_angstrom": 0.2, "contact_atoms": 127, "contact_atoms_over_3.6_angstrom_from_the_semiconductors": 93, "structure_from_the_learned_potential": {"lattice_angstrom": [[0.0, 5.472, 0.0], [-19.346, 0.0, 0.0], [6.15, -1.583, 46.282]], "species": ["Os", "Os", "Os", "Os", "Os", "Os", "Os", "Os", "Os", "Os", "Os", "Os", "Os", "Os", "Os", "Os", "Os", "Os", "Os", "Os", "Os", "Os", "Os", "Os", "Os", "Os", "Os", "Os", "Os", "Os", "Os", "Os", "P", "P", "P", "P", "P", "P", "Al", "Al", "Al", "Al", "Al", "Al", "Al", "Al", "Al", "P", "P", "Al", "P", "P", "P", "P", "P", "P", "P", "P", "Al", "Al", "Al", "Al", "Al", "Al", "Al", "Al", "Al", "Al", "P", "P", "P", "P", "P", "Al", "P", "Al", "P", "Al", "P", "Al", "P", "Al", "P", "Al", "P", "Al", "P", "Al", "P", "Al", "P", "Al", "P", "Al", "P", "Al", "P", "Al", "P", "Al", "P", "Al", "P", "Al", "P", "Al", "P", "Al", "P", "Al", "P", "Al", "P", "Al", "P", "Al", "P", "Al", "P", "Al", "P", "Al", "P", "Al", "P", "Al", "P", "Al", "P", "Al", "P", "Al", "P", "Al", "P", "Al", "P", "Al", "P", "Al", "P", "Al", "P", "P", "P", "P", "P", "P", "Al", "Al", "Al", "Al", "Al", "Al", "Al", "Al", "Al", "P", "Al", "P", "P", "P", "P", "P", "Al", "P", "P", "Al", "Al", "Al", "P", "P", "Al", "Al", "Al", "Al", "Al", "P", "P", "P", "P", "P", "Os", "Os", "Os", "Os", "Al", "Os", "Os", "Os", "Os", "Os", "Os", "Os", "Os", "Os", "Os", "Os", "Os", "Os", "Os", "Os", "Os", "Os", "Os", "Os", "Os", "Os", "Os", "Os", "Os", "Os", "Os", "Os", "Os", "Os", "Os", "Os", "Os", "Os", "Os", "Os", "Os", "Os", "Os", "Os", "Os", "Os", "Os", "Os", "Os", "Os", "Os", "Os", "Os", "Os", "Os", "Os", "Os", "Os", "Os", "Os", "Os", "Os", "Os", "Os", "Os", "Os", "Os", "Os", "Os", "Os", "Os", "Os", "Os", "Os", "Os", "Os", "Os", "Os", "Os", "Os", "Os", "Os", "Os", "Os", "Os", "Os", "Os", "Os", "Os", "Os", "Os", "Os", "Os", "Os", "Os", "Os"], "cartesian_positions_angstrom": [[-9.417, 3.861, -17.838], [-2.167, 5.191, -17.809], [-6.99, 2.442, -17.805], [-2.148, 2.456, -17.798], [-14.232, 1.108, -17.797], [-19.064, 1.104, -17.783], [-14.223, 3.784, -17.795], [-16.66, 2.432, -17.776], [-11.796, 5.182, -17.79], [-9.382, 1.112, -17.786], [-11.822, 2.448, -17.789], [-4.574, 3.877, -17.782], [-7.0, 5.237, -17.766], [-4.58, 1.104, -17.774], [-19.064, 3.801, -17.755], [-16.657, 5.166, -17.759], [-7.851, 3.812, -15.754], [-14.972, 5.171, -15.75], [-5.423, 2.489, -15.725], [-0.58, 5.212, -15.714], [-10.191, 2.511, -15.711], [-2.989, 3.836, -15.673], [-12.649, 1.062, -15.67], [-2.985, 1.04, -15.658], [-12.619, 3.775, -15.654], [-10.165, 5.2, -15.651], [-5.403, 5.247, -15.611], [-17.459, 1.017, -15.562], [-17.436, 3.788, -15.565], [-0.589, 2.454, -15.536], [-14.962, 2.435, -15.532], [-7.802, 1.172, -15.406], [-2.339, 2.419, -13.907], [-13.301, 2.381, -13.868], [-19.131, 1.006, -13.856], [-16.614, 2.322, -13.838], [-9.586, 1.289, -13.818], [-5.952, 1.436, -13.733], [-19.121, 4.002, -13.708], [-11.764, 5.12, -13.712], [-16.24, 5.052, -13.681], [-7.214, 4.862, -13.667], [-3.856, 5.059, -13.658], [-9.693, 2.644, -11.762], [-5.795, 2.637, -11.599], [-13.534, 2.929, -11.595], [-2.012, 2.736, -11.571], [-7.733, 3.994, -11.588], [-11.54, 4.182, -11.572], [-17.268, 2.696, -11.522], [-15.506, 4.278, -11.537], [-3.924, 4.125, -11.509], [-19.311, 3.876, -11.428], [-13.516, 1.439, -9.732], [-9.645, 1.403, -9.732], [-1.967, 1.296, -9.71], [-5.823, 1.333, -9.654], [-17.382, 1.327, -9.638], [-7.755, 5.447, -9.674], [-19.334, 5.467, -9.667], [-11.571, 5.538, -9.647], [-3.911, 5.451, -9.576], [-15.427, 5.535, -9.574], [-1.926, 2.708, -7.754], [-9.668, 2.754, -7.756], [-13.511, 2.758, -7.737], [-5.826, 2.729, -7.716], [-17.407, 2.756, -7.724], [-11.593, 4.136, -7.748], [-0.006, 4.101, -7.742], [-7.741, 4.113, -7.736], [-15.452, 4.1, -7.718], [-3.871, 4.057, -7.704], [-11.6, 0.008, -5.789], [-13.531, 1.373, -5.821], [-7.746, 0.006, -5.788], [-9.672, 1.381, -5.827], [-3.866, -0.006, -5.787], [-5.805, 1.356, -5.805], [0.001, -0.002, -5.792], [-1.931, 1.36, -5.818], [-15.468, 0.009, -5.784], [-17.409, 1.368, -5.814], [-9.673, 2.736, -3.869], [-11.608, 4.104, -3.869], [-5.804, 2.736, -3.869], [-7.738, 4.104, -3.869], [-1.935, 2.736, -3.869], [-3.869, 4.104, -3.869], [-17.412, 2.736, -3.869], [0.0, 4.104, -3.869], [-13.542, 2.736, -3.869], [-15.477, 4.104, -3.869], [-7.738, 0.0, -1.935], [-9.673, 1.368, -1.935], [-3.869, 0.0, -1.935], [-5.804, 1.368, -1.935], [0.0, 0.0, -1.935], [-1.935, 1.368, -1.935], [-15.477, 0.0, -1.935], [-17.412, 1.368, -1.935], [-11.608, 0.0, -1.935], [-13.542, 1.368, -1.935], [-5.804, 2.736, 0.0], [-7.738, 4.104, 0.0], [-1.935, 2.736, 0.0], [-3.869, 4.104, 0.0], [-17.412, 2.736, 0.0], [0.0, 4.104, 0.0], [-13.542, 2.736, 0.0], [-15.477, 4.104, 0.0], [-9.673, 2.736, 0.0], [-11.608, 4.104, 0.0], [-3.869, 0.0, 1.935], [-5.804, 1.368, 1.935], [0.0, 0.0, 1.935], [-1.935, 1.368, 1.935], [-15.477, 0.0, 1.935], [-17.412, 1.368, 1.935], [-11.608, 0.0, 1.935], [-13.542, 1.368, 1.935], [-7.738, 0.0, 1.935], [-9.673, 1.368, 1.935], [-1.935, 2.736, 3.869], [-3.869, 4.104, 3.869], [-17.412, 2.736, 3.869], [0.0, 4.104, 3.869], [-13.542, 2.736, 3.869], [-15.477, 4.104, 3.869], [-9.673, 2.736, 3.869], [-11.608, 4.104, 3.869], [-5.804, 2.736, 3.869], [-7.738, 4.104, 3.869], [-0.013, -0.008, 5.792], [-1.941, 1.366, 5.82], [-15.474, -0.0, 5.791], [-17.418, 1.353, 5.803], [-11.604, -0.004, 5.794], [-13.537, 1.363, 5.815], [-7.745, 0.001, 5.801], [-9.675, 1.368, 5.815], [-3.871, 0.0, 5.799], [-5.806, 1.365, 5.801], [-0.025, 4.073, 7.719], [-15.474, 4.071, 7.714], [-11.598, 4.1, 7.737], [-7.748, 4.115, 7.752], [-3.873, 4.118, 7.753], [-5.811, 2.767, 7.699], [-17.417, 2.721, 7.721], [-9.664, 2.735, 7.744], [-13.532, 2.724, 7.747], [-1.968, 2.718, 7.762], [-0.036, 5.474, 9.602], [-11.589, 5.495, 9.639], [-15.464, 5.392, 9.648], [-7.726, 5.49, 9.682], [-5.823, 1.379, 9.616], [-3.923, 5.467, 9.7], [-17.41, 1.276, 9.627], [-13.549, 1.32, 9.69], [-9.638, 1.403, 9.726], [-1.987, 1.368, 9.753], [-19.329, 4.045, 11.467], [-5.924, 2.79, 11.46], [-11.608, 4.056, 11.51], [-15.457, 3.874, 11.515], [-17.437, 2.561, 11.572], [-9.54, 2.903, 11.579], [-2.023, 2.838, 11.632], [-4.008, 4.192, 11.692], [-7.643, 4.384, 11.756], [-13.479, 2.536, 11.714], [-5.642, 4.857, 13.402], [-0.029, 4.948, 13.592], [-15.941, 4.705, 13.6], [-11.352, 4.936, 13.64], [-17.225, 1.253, 13.658], [-13.567, 1.104, 13.742], [-6.311, 2.114, 13.77], [-9.735, 2.174, 13.794], [-1.735, 2.177, 13.878], [-15.341, 0.981, 15.346], [-8.053, 2.189, 15.424], [-17.762, 5.033, 15.529], [-5.626, 0.777, 15.535], [-3.25, 4.946, 15.545], [-5.656, 3.531, 15.562], [-0.825, 3.588, 15.558], [-12.959, 4.999, 15.563], [-10.47, 3.557, 15.557], [-0.827, 0.855, 15.575], [-10.443, 0.85, 15.573], [-3.262, 2.227, 15.611], [-12.926, 2.317, 15.623], [-17.78, 2.274, 15.65], [-8.072, 4.936, 15.634], [-15.29, 3.615, 15.668], [-6.464, 4.945, 17.677], [-16.143, 5.029, 17.678], [-8.884, 3.574, 17.676], [-8.875, 0.868, 17.677], [-11.293, 2.235, 17.692], [-11.329, 4.972, 17.693], [-13.752, 0.908, 17.696], [-18.571, 0.89, 17.705], [-1.666, 2.241, 17.708], [-18.579, 3.667, 17.714], [-16.162, 2.239, 17.716], [-1.65, 4.974, 17.723], [-6.469, 2.202, 17.729], [-4.072, 0.846, 17.739], [-13.716, 3.653, 17.746], [-4.066, 3.61, 17.747], [-15.338, 0.887, 19.863], [-15.351, 3.63, 19.864], [-12.921, 5.003, 19.876], [-10.497, 0.867, 19.857], [-12.915, 2.25, 19.868], [-10.498, 3.605, 19.854], [-8.09, 4.965, 19.862], [-5.671, 0.855, 19.866], [-8.087, 2.23, 19.856], [-5.673, 3.597, 19.865], [-3.248, 4.976, 19.873], [-0.835, 0.879, 19.868], [-3.251, 2.238, 19.879], [-0.836, 3.616, 19.872], [-17.748, 5.001, 19.868], [-17.763, 2.265, 19.869], [-13.733, 0.886, 22.028], [-13.734, 3.62, 22.018], [-11.313, 4.976, 22.024], [-8.9, 0.868, 22.018], [-11.312, 2.242, 22.017], [-8.9, 3.605, 22.019], [-6.486, 4.971, 22.015], [-4.066, 0.875, 22.027], [-6.484, 2.234, 22.024], [-4.065, 3.611, 22.026], [-1.641, 4.985, 22.026], [-18.57, 0.889, 22.018], [-1.643, 2.247, 22.02], [-18.569, 3.627, 22.022], [-16.149, 4.99, 22.027], [-16.151, 2.255, 22.023], [-15.339, 0.882, 24.177], [-15.336, 3.617, 24.183], [-12.922, 4.981, 24.183], [-10.509, 0.87, 24.178], [-12.92, 2.247, 24.183], [-10.507, 3.604, 24.183], [-8.091, 4.973, 24.179], [-5.674, 0.87, 24.176], [-8.091, 2.238, 24.177], [-5.674, 3.608, 24.171], [-3.249, 4.986, 24.168], [-0.83, 0.884, 24.177], [-3.249, 2.248, 24.18], [-0.831, 3.619, 24.172], [-17.761, 4.993, 24.18], [-17.761, 2.257, 24.176], [-13.734, 0.879, 26.345], [-13.724, 3.611, 26.343], [-11.314, 4.969, 26.347], [-8.909, 0.869, 26.335], [-11.317, 2.232, 26.345], [-8.899, 3.603, 26.335], [-6.481, 4.972, 26.328], [-4.066, 0.878, 26.322], [-6.48, 2.237, 26.331], [-4.063, 3.632, 26.314], [-1.647, 4.985, 26.329], [-18.571, 0.895, 26.329], [-1.634, 2.258, 26.329], [-18.582, 3.632, 26.331], [-16.16, 4.988, 26.329], [-16.156, 2.246, 26.327]]}, "structure_relaxed_in_r2scan": {"lattice_angstrom": [[0.0, 5.472, 0.0], [-19.346, 0.0, 0.0], [6.17, -1.582, 46.27]], "species": ["Os", "Os", "Os", "Os", "Os", "Os", "Os", "Os", "Os", "Os", "Os", "Os", "Os", "Os", "Os", "Os", "Os", "Os", "Os", "Os", "Os", "Os", "Os", "Os", "Os", "Os", "Os", "Os", "Os", "Os", "Os", "Os", "P", "P", "P", "P", "P", "P", "Al", "Al", "Al", "Al", "Al", "Al", "Al", "Al", "Al", "P", "P", "Al", "P", "P", "P", "P", "P", "P", "P", "P", "Al", "Al", "Al", "Al", "Al", "Al", "Al", "Al", "Al", "Al", "P", "P", "P", "P", "P", "Al", "P", "Al", "P", "Al", "P", "Al", "P", "Al", "P", "Al", "P", "Al", "P", "Al", "P", "Al", "P", "Al", "P", "Al", "P", "Al", "P", "Al", "P", "Al", "P", "Al", "P", "Al", "P", "Al", "P", "Al", "P", "Al", "P", "Al", "P", "Al", "P", "Al", "P", "Al", "P", "Al", "P", "Al", "P", "Al", "P", "Al", "P", "Al", "P", "Al", "P", "Al", "P", "Al", "P", "Al", "P", "Al", "P", "Al", "P", "Al", "P", "P", "P", "P", "P", "P", "Al", "Al", "Al", "Al", "Al", "Al", "Al", "Al", "Al", "P", "Al", "P", "P", "P", "P", "P", "Al", "P", "P", "Al", "Al", "Al", "P", "P", "Al", "Al", "Al", "Al", "Al", "P", "P", "P", "P", "P", "Os", "Os", "Os", "Os", "Al", "Os", "Os", "Os", "Os", "Os", "Os", "Os", "Os", "Os", "Os", "Os", "Os", "Os", "Os", "Os", "Os", "Os", "Os", "Os", "Os", "Os", "Os", "Os", "Os", "Os", "Os", "Os", "Os", "Os", "Os", "Os", "Os", "Os", "Os", "Os", "Os", "Os", "Os", "Os", "Os", "Os", "Os", "Os", "Os", "Os", "Os", "Os", "Os", "Os", "Os", "Os", "Os", "Os", "Os", "Os", "Os", "Os", "Os", "Os", "Os", "Os", "Os", "Os", "Os", "Os", "Os", "Os", "Os", "Os", "Os", "Os", "Os", "Os", "Os", "Os", "Os", "Os", "Os", "Os", "Os", "Os", "Os", "Os", "Os", "Os", "Os", "Os", "Os", "Os", "Os", "Os"], "cartesian_positions_angstrom": [[-9.41, 3.86, -17.818], [-2.158, 5.188, -17.791], [-6.996, 2.47, -17.815], [-2.163, 2.462, -17.83], [-14.238, 1.104, -17.805], [-19.074, 1.103, -17.795], [-14.239, 3.807, -17.817], [-16.668, 2.435, -17.794], [-11.805, 5.19, -17.817], [-9.4, 1.128, -17.823], [-11.815, 2.462, -17.809], [-4.577, 3.862, -17.804], [-7.0, 5.22, -17.799], [-4.591, 1.111, -17.798], [-19.074, 3.807, -17.75], [-16.67, 5.179, -17.759], [-7.835, 3.848, -15.757], [-15.004, 5.179, -15.769], [-5.414, 2.485, -15.751], [-0.558, 5.225, -15.728], [-10.187, 2.503, -15.735], [-3.015, 3.834, -15.66], [-12.62, 1.085, -15.704], [-2.994, 1.045, -15.675], [-12.615, 3.786, -15.656], [-10.15, 5.226, -15.653], [-5.396, 5.246, -15.632], [-17.478, 1.022, -15.529], [-17.396, 3.798, -15.56], [-0.585, 2.46, -15.497], [-14.934, 2.454, -15.537], [-7.789, 1.188, -15.426], [-2.338, 2.417, -13.942], [-13.288, 2.378, -13.901], [-19.128, 1.038, -13.839], [-16.564, 2.312, -13.865], [-9.57, 1.316, -13.821], [-5.96, 1.398, -13.767], [-19.11, 4.029, -13.718], [-11.766, 5.108, -13.725], [-16.128, 5.091, -13.67], [-7.476, 4.896, -13.652], [-3.833, 5.105, -13.67], [-9.687, 2.629, -11.751], [-5.81, 2.639, -11.67], [-13.546, 2.927, -11.602], [-2.007, 2.729, -11.587], [-7.75, 3.995, -11.57], [-11.545, 4.163, -11.58], [-17.278, 2.68, -11.551], [-15.522, 4.255, -11.523], [-3.924, 4.116, -11.537], [-19.306, 3.877, -11.435], [-13.522, 1.432, -9.732], [-9.656, 1.389, -9.715], [-1.974, 1.3, -9.709], [-5.827, 1.349, -9.685], [-17.395, 1.332, -9.641], [-7.754, 5.449, -9.681], [-19.34, 5.468, -9.695], [-11.58, 5.523, -9.663], [-3.925, 5.449, -9.615], [-15.442, 5.532, -9.586], [-1.935, 2.71, -7.771], [-9.67, 2.75, -7.764], [-13.518, 2.75, -7.75], [-5.826, 2.724, -7.745], [-17.417, 2.757, -7.741], [-11.6, 4.131, -7.745], [-0.015, 4.107, -7.751], [-7.741, 4.112, -7.733], [-15.458, 4.1, -7.716], [-3.878, 4.067, -7.716], [-11.601, 0.006, -5.799], [-13.535, 1.374, -5.816], [-7.744, 0.004, -5.798], [-9.674, 1.381, -5.82], [-3.87, -0.008, -5.801], [-5.806, 1.362, -5.807], [-0.004, -0.004, -5.807], [-1.936, 1.365, -5.816], [-15.473, 0.008, -5.794], [-17.414, 1.372, -5.812], [-9.673, 2.736, -3.869], [-11.608, 4.104, -3.869], [-5.804, 2.736, -3.869], [-7.738, 4.104, -3.869], [-1.935, 2.736, -3.869], [-3.869, 4.104, -3.869], [-17.412, 2.736, -3.869], [0.0, 4.104, -3.869], [-13.542, 2.736, -3.869], [-15.477, 4.104, -3.869], [-7.738, 0.0, -1.935], [-9.673, 1.368, -1.935], [-3.869, 0.0, -1.935], [-5.804, 1.368, -1.935], [0.0, 0.0, -1.935], [-1.935, 1.368, -1.935], [-15.477, 0.0, -1.935], [-17.412, 1.368, -1.935], [-11.608, 0.0, -1.935], [-13.542, 1.368, -1.935], [-5.804, 2.736, 0.0], [-7.738, 4.104, 0.0], [-1.935, 2.736, 0.0], [-3.869, 4.104, 0.0], [-17.412, 2.736, 0.0], [0.0, 4.104, 0.0], [-13.542, 2.736, 0.0], [-15.477, 4.104, 0.0], [-9.673, 2.736, 0.0], [-11.608, 4.104, 0.0], [-3.869, 0.0, 1.935], [-5.804, 1.368, 1.935], [0.0, 0.0, 1.935], [-1.935, 1.368, 1.935], [-15.477, 0.0, 1.935], [-17.412, 1.368, 1.935], [-11.608, 0.0, 1.935], [-13.542, 1.368, 1.935], [-7.738, 0.0, 1.935], [-9.673, 1.368, 1.935], [-1.935, 2.736, 3.869], [-3.869, 4.104, 3.869], [-17.412, 2.736, 3.869], [0.0, 4.104, 3.869], [-13.542, 2.736, 3.869], [-15.477, 4.104, 3.869], [-9.673, 2.736, 3.869], [-11.608, 4.104, 3.869], [-5.804, 2.736, 3.869], [-7.738, 4.104, 3.869], [-0.014, -0.01, 5.806], [-1.942, 1.37, 5.816], [-15.477, 0.0, 5.801], [-17.422, 1.358, 5.803], [-11.608, -0.005, 5.806], [-13.54, 1.366, 5.811], [-7.747, 0.002, 5.81], [-9.678, 1.372, 5.812], [-3.871, -0.0, 5.811], [-5.809, 1.369, 5.8], [-0.03, 4.077, 7.727], [-15.479, 4.072, 7.709], [-11.601, 4.103, 7.741], [-7.752, 4.119, 7.754], [-3.875, 4.121, 7.758], [-5.811, 2.767, 7.715], [-17.423, 2.721, 7.742], [-9.67, 2.733, 7.758], [-13.536, 2.722, 7.762], [-1.97, 2.712, 7.777], [-0.034, 5.474, 9.632], [-11.597, 5.491, 9.663], [-15.472, 5.398, 9.652], [-7.727, 5.5, 9.693], [-5.823, 1.386, 9.625], [-3.929, 5.458, 9.728], [-17.415, 1.285, 9.641], [-13.552, 1.32, 9.691], [-9.649, 1.405, 9.73], [-1.991, 1.364, 9.752], [-19.332, 4.033, 11.482], [-5.936, 2.791, 11.486], [-11.616, 4.052, 11.526], [-15.464, 3.876, 11.491], [-17.434, 2.552, 11.616], [-9.547, 2.913, 11.589], [-2.034, 2.837, 11.642], [-4.028, 4.193, 11.715], [-7.655, 4.385, 11.75], [-13.498, 2.539, 11.729], [-5.704, 4.888, 13.434], [-0.076, 4.927, 13.615], [-15.812, 4.716, 13.585], [-11.364, 4.939, 13.661], [-17.184, 1.233, 13.694], [-13.589, 1.131, 13.751], [-6.334, 2.16, 13.799], [-9.756, 2.179, 13.819], [-1.739, 2.189, 13.887], [-15.356, 1.001, 15.351], [-8.071, 2.21, 15.405], [-17.747, 5.047, 15.527], [-5.648, 0.809, 15.53], [-3.265, 4.966, 15.591], [-5.667, 3.556, 15.569], [-0.824, 3.583, 15.568], [-12.99, 5.023, 15.564], [-10.458, 3.577, 15.575], [-0.818, 0.874, 15.579], [-10.458, 0.874, 15.602], [-3.272, 2.237, 15.612], [-12.918, 2.305, 15.646], [-17.801, 2.278, 15.661], [-8.094, 4.951, 15.619], [-15.286, 3.65, 15.671], [-6.469, 4.961, 17.652], [-16.136, 5.012, 17.705], [-8.867, 3.6, 17.694], [-8.859, 0.865, 17.698], [-11.289, 2.254, 17.714], [-11.322, 4.984, 17.718], [-13.726, 0.923, 17.728], [-18.552, 0.903, 17.709], [-1.678, 2.247, 17.688], [-18.568, 3.658, 17.727], [-16.153, 2.262, 17.72], [-1.634, 4.977, 17.742], [-6.455, 2.222, 17.75], [-4.061, 0.875, 17.76], [-13.71, 3.649, 17.733], [-4.048, 3.605, 17.766], [-15.337, 0.895, 19.828], [-15.338, 3.636, 19.877], [-12.92, 5.003, 19.848], [-10.496, 0.872, 19.832], [-12.907, 2.257, 19.857], [-10.496, 3.62, 19.836], [-8.078, 4.978, 19.878], [-5.678, 0.866, 19.87], [-8.083, 2.238, 19.843], [-5.678, 3.608, 19.858], [-3.243, 4.986, 19.852], [-0.829, 0.893, 19.849], [-3.233, 2.245, 19.894], [-0.838, 3.614, 19.852], [-17.746, 5.004, 19.846], [-17.753, 2.274, 19.859], [-13.708, 0.89, 22.039], [-13.703, 3.621, 21.991], [-11.291, 4.985, 22.033], [-8.88, 0.876, 22.025], [-11.288, 2.248, 22.012], [-8.884, 3.612, 22.011], [-6.46, 4.977, 21.99], [-4.044, 0.882, 22.012], [-6.46, 2.244, 22.032], [-4.043, 3.616, 22.012], [-1.616, 4.99, 22.025], [-18.543, 0.895, 21.998], [-1.614, 2.254, 21.99], [-18.546, 3.629, 22.02], [-16.125, 4.995, 22.027], [-16.125, 2.257, 22.018], [-15.338, 0.885, 24.153], [-15.34, 3.622, 24.198], [-12.921, 4.986, 24.179], [-10.501, 0.876, 24.172], [-12.923, 2.251, 24.192], [-10.508, 3.615, 24.188], [-8.082, 4.983, 24.186], [-5.675, 0.879, 24.18], [-8.081, 2.241, 24.161], [-5.666, 3.615, 24.161], [-3.247, 4.989, 24.129], [-0.832, 0.891, 24.165], [-3.247, 2.253, 24.192], [-0.832, 3.623, 24.159], [-17.756, 4.995, 24.174], [-17.76, 2.262, 24.168], [-13.71, 0.887, 26.351], [-13.709, 3.614, 26.314], [-11.297, 4.981, 26.348], [-8.893, 0.874, 26.34], [-11.304, 2.234, 26.328], [-8.88, 3.611, 26.309], [-6.458, 4.975, 26.325], [-4.038, 0.885, 26.32], [-6.457, 2.249, 26.347], [-4.035, 3.636, 26.325], [-1.627, 4.994, 26.344], [-18.551, 0.902, 26.311], [-1.621, 2.263, 26.308], [-18.559, 3.631, 26.34], [-16.138, 4.987, 26.337], [-16.131, 2.249, 26.332]]}}, {"contact_face": "(10-11)", "contact_strains_percent": [-0.1, -1.8], "area_angstrom2": 105.9, "formula": "Al72Os111P71", "electron_barrier_eV": 0.47, "hole_barrier_eV": 1.79, "interface_energy_J_per_m2": 1.85, "rough_electron_barriers_at_the_semiconductors_upper_and_lower_faces_from_the_field_in_its_middle_eV": [0.59, 0.35], "k_mesh": [6, 2, 1], "largest_force_eV_per_angstrom": 0.049, "relaxation_settled": true, "thickest_mixed_layer_angstrom": 0.2, "contact_atoms": 111, "contact_atoms_over_3.6_angstrom_from_the_semiconductors": 72, "structure_from_the_learned_potential": {"lattice_angstrom": [[0.0, 5.472, 0.0], [-19.346, 0.0, 0.0], [-4.993, -2.622, 41.871]], "species": ["Os", "Os", "Os", "Os", "Os", "Os", "Os", "Os", "Os", "Os", "Os", "Os", "Os", "Os", "Os", "Os", "Os", "Os", "Os", "Os", "Os", "Os", "Os", "Os", "Al", "Os", "Os", "Os", "Os", "Os", "Os", "Os", "P", "P", "Al", "Al", "P", "Al", "P", "Al", "Al", "Al", "P", "P", "P", "Al", "Al", "P", "Al", "Al", "P", "P", "Al", "Al", "Al", "Al", "Al", "Al", "P", "P", "P", "P", "P", "Al", "P", "Al", "P", "Al", "P", "Al", "P", "Al", "P", "Al", "P", "Al", "P", "Al", "P", "Al", "P", "Al", "P", "Al", "P", "Al", "P", "Al", "P", "Al", "P", "Al", "P", "Al", "P", "Al", "P", "Al", "P", "Al", "P", "Al", "P", "Al", "P", "Al", "P", "Al", "P", "Al", "P", "Al", "P", "Al", "P", "Al", "P", "Al", "P", "Al", "P", "Al", "P", "Al", "P", "Al", "P", "Al", "P", "Al", "P", "Al", "P", "P", "P", "P", "P", "P", "Al", "Al", "Al", "Al", "Al", "Al", "Al", "Al", "Al", "Al", "P", "P", "P", "P", "P", "P", "P", "Al", "P", "P", "Al", "P", "Al", "Al", "Al", "P", "Al", "Al", "Al", "P", "Al", "P", "P", "Al", "P", "P", "Os", "Os", "Os", "Os", "Os", "Os", "Os", "Os", "Os", "Os", "Os", "Os", "Os", "Os", "Os", "Os", "Os", "Os", "Os", "Os", "Os", "Os", "Os", "Os", "Os", "Os", "Os", "Os", "Os", "Os", "Os", "Os", "Os", "Os", "Os", "Os", "Os", "Os", "Os", "Os", "Os", "Os", "Os", "Os", "Os", "Os", "Os", "Os", "Os", "Os", "Os", "Os", "Os", "Os", "Os", "Os", "Os", "Os", "Os", "Os", "Os", "Os", "Os", "Os", "Os", "Os", "Os", "Os", "Os", "Os", "Os", "Os", "Os", "Os", "Os", "Os", "Os", "Os", "Os", "Os"], "cartesian_positions_angstrom": [[-9.272, 3.026, -15.991], [-18.923, 3.051, -15.965], [-18.929, 0.304, -15.965], [-9.255, 0.333, -15.953], [-4.403, 1.682, -15.951], [-14.08, 1.694, -15.951], [-14.07, 4.429, -15.934], [-4.437, 4.41, -15.901], [-11.485, 4.443, -15.608], [-6.673, 3.045, -15.6], [-6.658, 0.314, -15.59], [-16.321, 0.286, -15.593], [-16.316, 3.07, -15.585], [-11.486, 1.688, -15.578], [-1.839, 1.685, -15.566], [-1.826, 4.409, -15.559], [-8.242, 4.431, -13.931], [-17.882, 1.672, -13.924], [-13.026, 0.33, -13.844], [-13.0, 3.062, -13.847], [-3.342, 3.065, -13.814], [-3.359, 0.28, -13.818], [-17.875, 4.413, -13.816], [-8.069, 1.697, -13.611], [-5.492, 1.639, -13.619], [-15.265, 1.672, -13.578], [-10.399, 3.07, -13.572], [-0.738, 0.306, -13.565], [-0.733, 3.043, -13.554], [-10.405, 0.407, -13.545], [-15.232, 4.412, -13.537], [-5.657, 4.347, -13.395], [-11.76, 4.475, -12.182], [-7.32, 5.35, -12.062], [-16.72, 0.332, -12.014], [-2.176, 1.72, -11.994], [-3.838, 4.44, -11.92], [-16.962, 2.928, -11.876], [-19.304, 4.402, -11.815], [-13.887, 2.285, -11.624], [-9.574, 1.944, -11.614], [-6.836, 2.853, -11.644], [-15.179, 4.186, -11.085], [-17.434, 1.461, -9.803], [-5.813, 1.527, -9.784], [-11.647, 5.286, -9.818], [-3.916, 5.479, -9.747], [-1.976, 1.35, -9.688], [-0.012, 5.504, -9.697], [-7.65, 5.496, -9.666], [-13.406, 1.372, -9.545], [-9.708, 1.173, -9.487], [-15.422, 0.196, -9.358], [-1.966, 2.771, -7.78], [-5.783, 2.72, -7.744], [-17.419, 2.758, -7.748], [-9.667, 2.72, -7.689], [-13.498, 2.765, -7.658], [-3.898, 4.137, -7.787], [-11.582, 4.089, -7.759], [-0.002, 4.112, -7.786], [-7.714, 4.066, -7.776], [-15.475, 4.091, -7.632], [-11.592, -0.002, -5.802], [-13.535, 1.352, -5.784], [-7.723, -0.02, -5.812], [-9.655, 1.354, -5.783], [-3.863, 0.004, -5.804], [-5.797, 1.359, -5.817], [-0.014, -0.001, -5.805], [-1.936, 1.389, -5.844], [-15.488, 0.019, -5.74], [-17.426, 1.37, -5.832], [-9.673, 2.736, -3.869], [-11.608, 4.104, -3.869], [-5.804, 2.736, -3.869], [-7.738, 4.104, -3.869], [-1.935, 2.736, -3.869], [-3.869, 4.104, -3.869], [-17.412, 2.736, -3.869], [0.0, 4.104, -3.869], [-13.542, 2.736, -3.869], [-15.477, 4.104, -3.869], [-7.738, 0.0, -1.935], [-9.673, 1.368, -1.935], [-3.869, 0.0, -1.935], [-5.804, 1.368, -1.935], [0.0, 0.0, -1.935], [-1.935, 1.368, -1.935], [-15.477, 0.0, -1.935], [-17.412, 1.368, -1.935], [-11.608, 0.0, -1.935], [-13.542, 1.368, -1.935], [-5.804, 2.736, 0.0], [-7.738, 4.104, 0.0], [-1.935, 2.736, 0.0], [-3.869, 4.104, 0.0], [-17.412, 2.736, 0.0], [0.0, 4.104, 0.0], [-13.542, 2.736, 0.0], [-15.477, 4.104, 0.0], [-9.673, 2.736, 0.0], [-11.608, 4.104, 0.0], [-3.869, 0.0, 1.935], [-5.804, 1.368, 1.935], [0.0, 0.0, 1.935], [-1.935, 1.368, 1.935], [-15.477, 0.0, 1.935], [-17.412, 1.368, 1.935], [-11.608, 0.0, 1.935], [-13.542, 1.368, 1.935], [-7.738, 0.0, 1.935], [-9.673, 1.368, 1.935], [-1.935, 2.736, 3.869], [-3.869, 4.104, 3.869], [-17.412, 2.736, 3.869], [0.0, 4.104, 3.869], [-13.542, 2.736, 3.869], [-15.477, 4.104, 3.869], [-9.673, 2.736, 3.869], [-11.608, 4.104, 3.869], [-5.804, 2.736, 3.869], [-7.738, 4.104, 3.869], [-0.004, 0.0, 5.785], [-1.938, 1.368, 5.807], [-15.467, -0.01, 5.801], [-17.409, 1.35, 5.795], [-11.612, -0.011, 5.814], [-13.54, 1.366, 5.833], [-7.754, 0.007, 5.786], [-9.686, 1.372, 5.824], [-3.875, 0.01, 5.79], [-5.81, 1.367, 5.801], [-7.753, 4.097, 7.704], [-19.35, 4.089, 7.707], [-15.48, 4.06, 7.724], [-3.873, 4.125, 7.738], [-11.616, 4.102, 7.772], [-5.804, 2.762, 7.709], [-1.951, 2.755, 7.72], [-17.42, 2.711, 7.718], [-9.689, 2.724, 7.779], [-13.536, 2.706, 7.795], [-7.728, 5.521, 9.574], [-0.036, 5.487, 9.596], [-15.503, 5.411, 9.643], [-3.873, 5.504, 9.656], [-11.598, 5.442, 9.729], [-5.793, 1.397, 9.649], [-17.426, 1.325, 9.656], [-1.947, 1.383, 9.666], [-13.58, 1.286, 9.751], [-9.666, 1.382, 9.756], [-7.657, 4.205, 11.486], [-0.092, 4.118, 11.5], [-17.501, 2.798, 11.494], [-11.68, 3.874, 11.545], [-15.511, 4.043, 11.576], [-5.794, 2.801, 11.539], [-3.849, 4.127, 11.594], [-1.993, 2.701, 11.615], [-13.614, 2.568, 11.75], [-9.564, 2.709, 11.785], [-10.03, 0.751, 13.425], [-7.748, 5.513, 13.508], [-18.779, 5.109, 13.523], [-16.123, 5.182, 13.538], [-17.756, 1.713, 13.557], [-11.894, 4.717, 13.672], [-5.932, 1.754, 13.7], [-2.113, 1.788, 13.842], [-3.749, 4.54, 13.908], [-13.558, 1.847, 14.121], [-8.751, 3.149, 14.207], [-0.291, 1.737, 15.279], [-10.077, 4.626, 15.468], [-5.225, 0.406, 15.47], [-5.228, 3.15, 15.475], [-14.906, 0.431, 15.504], [-14.937, 3.241, 15.503], [-10.11, 1.809, 15.536], [-0.417, 4.454, 15.592], [-7.447, 1.795, 15.718], [-2.583, 0.405, 15.731], [-2.584, 3.102, 15.733], [-12.312, 3.203, 15.773], [-17.164, 4.519, 15.804], [-7.455, 4.53, 15.8], [-12.344, 0.474, 15.819], [-17.099, 1.809, 15.815], [-4.158, 1.772, 17.474], [-4.15, 4.513, 17.495], [-13.848, 4.545, 17.524], [-8.993, 0.466, 17.512], [-18.691, 0.413, 17.52], [-9.002, 3.183, 17.524], [-18.685, 3.131, 17.533], [-13.858, 1.84, 17.553], [-1.565, 1.776, 17.851], [-11.238, 4.562, 17.867], [-16.088, 0.423, 17.877], [-6.396, 3.146, 17.868], [-16.085, 3.173, 17.892], [-6.396, 0.42, 17.878], [-11.258, 1.825, 17.91], [-1.589, 4.519, 17.924], [-12.731, 0.441, 19.643], [-12.729, 3.185, 19.649], [-7.888, 4.533, 19.634], [-3.058, 0.43, 19.636], [-7.89, 1.801, 19.63], [-3.055, 3.145, 19.635], [-17.573, 4.526, 19.63], [-17.567, 1.787, 19.648], [-10.124, 0.438, 19.981], [-10.12, 3.176, 19.984], [-5.284, 4.524, 19.96], [-0.456, 0.423, 19.98], [-5.29, 1.792, 19.971], [-0.455, 3.148, 19.984], [-14.965, 4.542, 19.992], [-14.962, 1.804, 19.991], [-11.62, 4.538, 21.73], [-11.622, 1.804, 21.731], [-6.787, 3.166, 21.72], [-1.956, 4.527, 21.722], [-6.786, 0.426, 21.72], [-1.956, 1.789, 21.724], [-16.464, 3.165, 21.724], [-16.462, 0.434, 21.728], [-9.019, 4.535, 22.084], [-9.02, 1.798, 22.08], [-4.191, 3.161, 22.078], [-18.7, 4.532, 22.078], [-4.191, 0.423, 22.077], [-18.698, 1.794, 22.084], [-13.858, 3.168, 22.082], [-13.856, 0.436, 22.085], [-10.514, 3.164, 23.83], [-10.518, 0.428, 23.828], [-5.695, 1.793, 23.824], [-0.852, 3.162, 23.821], [-5.693, 4.53, 23.831], [-0.849, 0.43, 23.826], [-15.346, 1.805, 23.838], [-15.362, 4.535, 23.811], [-7.919, 3.156, 24.174], [-7.922, 0.434, 24.17], [-3.087, 1.794, 24.158], [-17.59, 3.17, 24.164], [-3.083, 4.528, 24.163], [-17.587, 0.441, 24.17], [-12.732, 1.798, 24.191], [-12.752, 4.524, 24.169]]}, "structure_relaxed_in_r2scan": {"lattice_angstrom": [[0.0, 5.472, 0.0], [-19.346, 0.0, 0.0], [-4.992, -2.608, 41.809]], "species": ["Os", "Os", "Os", "Os", "Os", "Os", "Os", "Os", "Os", "Os", "Os", "Os", "Os", "Os", "Os", "Os", "Os", "Os", "Os", "Os", "Os", "Os", "Os", "Os", "Al", "Os", "Os", "Os", "Os", "Os", "Os", "Os", "P", "P", "Al", "Al", "P", "Al", "P", "Al", "Al", "Al", "P", "P", "P", "Al", "Al", "P", "Al", "Al", "P", "P", "Al", "Al", "Al", "Al", "Al", "Al", "P", "P", "P", "P", "P", "Al", "P", "Al", "P", "Al", "P", "Al", "P", "Al", "P", "Al", "P", "Al", "P", "Al", "P", "Al", "P", "Al", "P", "Al", "P", "Al", "P", "Al", "P", "Al", "P", "Al", "P", "Al", "P", "Al", "P", "Al", "P", "Al", "P", "Al", "P", "Al", "P", "Al", "P", "Al", "P", "Al", "P", "Al", "P", "Al", "P", "Al", "P", "Al", "P", "Al", "P", "Al", "P", "Al", "P", "Al", "P", "Al", "P", "Al", "P", "Al", "P", "P", "P", "P", "P", "P", "Al", "Al", "Al", "Al", "Al", "Al", "Al", "Al", "Al", "Al", "P", "P", "P", "P", "P", "P", "P", "Al", "P", "P", "Al", "P", "Al", "Al", "Al", "P", "Al", "Al", "Al", "P", "Al", "P", "P", "Al", "P", "P", "Os", "Os", "Os", "Os", "Os", "Os", "Os", "Os", "Os", "Os", "Os", "Os", "Os", "Os", "Os", "Os", "Os", "Os", "Os", "Os", "Os", "Os", "Os", "Os", "Os", "Os", "Os", "Os", "Os", "Os", "Os", "Os", "Os", "Os", "Os", "Os", "Os", "Os", "Os", "Os", "Os", "Os", "Os", "Os", "Os", "Os", "Os", "Os", "Os", "Os", "Os", "Os", "Os", "Os", "Os", "Os", "Os", "Os", "Os", "Os", "Os", "Os", "Os", "Os", "Os", "Os", "Os", "Os", "Os", "Os", "Os", "Os", "Os", "Os", "Os", "Os", "Os", "Os", "Os", "Os"], "cartesian_positions_angstrom": [[-9.271, 3.034, -15.962], [-18.92, 3.047, -15.961], [-18.93, 0.326, -15.962], [-9.258, 0.325, -15.952], [-4.402, 1.693, -15.942], [-14.081, 1.693, -15.961], [-14.076, 4.435, -15.93], [-4.455, 4.421, -15.89], [-11.516, 4.441, -15.567], [-6.679, 3.055, -15.576], [-6.669, 0.327, -15.57], [-16.338, 0.294, -15.561], [-16.333, 3.074, -15.539], [-11.493, 1.686, -15.525], [-1.846, 1.697, -15.563], [-1.831, 4.423, -15.519], [-8.202, 4.409, -13.932], [-17.857, 1.687, -13.886], [-13.006, 0.323, -13.802], [-12.983, 3.079, -13.817], [-3.336, 3.077, -13.825], [-3.341, 0.306, -13.827], [-17.864, 4.429, -13.791], [-8.097, 1.662, -13.564], [-5.499, 1.648, -13.611], [-15.243, 1.674, -13.608], [-10.381, 3.076, -13.566], [-0.707, 0.332, -13.571], [-0.704, 3.051, -13.562], [-10.386, 0.359, -13.545], [-15.211, 4.41, -13.538], [-5.629, 4.381, -13.41], [-11.764, 4.465, -12.16], [-7.318, 5.357, -12.05], [-16.682, 0.33, -12.008], [-2.162, 1.74, -12.0], [-3.814, 4.457, -11.954], [-16.916, 2.909, -11.877], [-19.34, 4.422, -11.844], [-13.85, 2.186, -11.65], [-9.708, 1.851, -11.625], [-6.878, 2.881, -11.729], [-15.147, 4.144, -11.092], [-17.43, 1.434, -9.782], [-5.815, 1.575, -9.796], [-11.688, 5.254, -9.804], [-3.936, 5.505, -9.751], [-1.982, 1.345, -9.688], [-0.015, 5.498, -9.696], [-7.644, 5.562, -9.66], [-13.422, 1.349, -9.524], [-9.739, 1.148, -9.472], [-15.427, 0.162, -9.376], [-1.976, 2.772, -7.794], [-5.784, 2.736, -7.754], [-17.43, 2.748, -7.758], [-9.673, 2.719, -7.709], [-13.507, 2.757, -7.663], [-3.902, 4.151, -7.787], [-11.59, 4.077, -7.74], [-0.014, 4.105, -7.78], [-7.72, 4.078, -7.796], [-15.484, 4.078, -7.633], [-11.592, 0.001, -5.813], [-13.542, 1.348, -5.775], [-7.726, -0.02, -5.829], [-9.652, 1.36, -5.784], [-3.864, 0.009, -5.816], [-5.802, 1.367, -5.817], [-0.019, -0.002, -5.82], [-1.941, 1.396, -5.839], [-15.495, 0.013, -5.757], [-17.432, 1.371, -5.823], [-9.673, 2.736, -3.869], [-11.608, 4.104, -3.869], [-5.804, 2.736, -3.869], [-7.738, 4.104, -3.869], [-1.935, 2.736, -3.869], [-3.869, 4.104, -3.869], [-17.412, 2.736, -3.869], [0.0, 4.104, -3.869], [-13.542, 2.736, -3.869], [-15.477, 4.104, -3.869], [-7.738, 0.0, -1.935], [-9.673, 1.368, -1.935], [-3.869, 0.0, -1.935], [-5.804, 1.368, -1.935], [0.0, 0.0, -1.935], [-1.935, 1.368, -1.935], [-15.477, 0.0, -1.935], [-17.412, 1.368, -1.935], [-11.608, 0.0, -1.935], [-13.542, 1.368, -1.935], [-5.804, 2.736, 0.0], [-7.738, 4.104, 0.0], [-1.935, 2.736, 0.0], [-3.869, 4.104, 0.0], [-17.412, 2.736, 0.0], [0.0, 4.104, 0.0], [-13.542, 2.736, 0.0], [-15.477, 4.104, 0.0], [-9.673, 2.736, 0.0], [-11.608, 4.104, 0.0], [-3.869, 0.0, 1.935], [-5.804, 1.368, 1.935], [0.0, 0.0, 1.935], [-1.935, 1.368, 1.935], [-15.477, 0.0, 1.935], [-17.412, 1.368, 1.935], [-11.608, 0.0, 1.935], [-13.542, 1.368, 1.935], [-7.738, 0.0, 1.935], [-9.673, 1.368, 1.935], [-1.935, 2.736, 3.869], [-3.869, 4.104, 3.869], [-17.412, 2.736, 3.869], [0.0, 4.104, 3.869], [-13.542, 2.736, 3.869], [-15.477, 4.104, 3.869], [-9.673, 2.736, 3.869], [-11.608, 4.104, 3.869], [-5.804, 2.736, 3.869], [-7.738, 4.104, 3.869], [0.001, -0.004, 5.802], [-1.932, 1.372, 5.806], [-15.464, -0.016, 5.814], [-17.406, 1.35, 5.798], [-11.607, -0.017, 5.825], [-13.535, 1.364, 5.826], [-7.749, 0.007, 5.794], [-9.681, 1.371, 5.822], [-3.868, 0.012, 5.799], [-5.805, 1.374, 5.803], [-7.745, 4.102, 7.708], [-19.345, 4.085, 7.722], [-15.476, 4.048, 7.725], [-3.862, 4.137, 7.744], [-11.602, 4.087, 7.771], [-5.791, 2.772, 7.72], [-1.945, 2.751, 7.738], [-17.418, 2.698, 7.743], [-9.676, 2.715, 7.79], [-13.526, 2.691, 7.806], [-7.716, 5.533, 9.585], [-0.03, 5.466, 9.639], [-15.494, 5.402, 9.651], [-3.864, 5.521, 9.675], [-11.57, 5.41, 9.747], [-5.784, 1.414, 9.651], [-17.426, 1.307, 9.675], [-1.931, 1.388, 9.679], [-13.548, 1.242, 9.726], [-9.659, 1.382, 9.766], [-7.659, 4.241, 11.506], [-0.072, 4.154, 11.575], [-17.521, 2.772, 11.526], [-11.653, 3.842, 11.55], [-15.472, 3.932, 11.496], [-5.8, 2.835, 11.536], [-3.847, 4.142, 11.599], [-1.972, 2.737, 11.618], [-13.567, 2.499, 11.728], [-9.518, 2.728, 11.792], [-10.11, 0.802, 13.441], [-7.785, 5.557, 13.541], [-18.587, 5.116, 13.597], [-15.823, 4.678, 13.65], [-17.911, 1.841, 13.652], [-11.927, 4.673, 13.686], [-5.904, 1.805, 13.73], [-2.147, 1.82, 13.862], [-3.771, 4.579, 13.912], [-13.578, 1.856, 14.118], [-8.786, 3.164, 14.209], [-0.332, 1.81, 15.28], [-10.085, 4.628, 15.451], [-5.263, 0.424, 15.474], [-5.268, 3.183, 15.494], [-14.94, 0.472, 15.519], [-14.96, 3.203, 15.53], [-10.135, 1.824, 15.553], [-0.466, 4.488, 15.608], [-7.469, 1.81, 15.692], [-2.596, 0.45, 15.729], [-2.614, 3.146, 15.734], [-12.328, 3.209, 15.773], [-17.176, 4.543, 15.804], [-7.483, 4.551, 15.807], [-12.358, 0.49, 15.798], [-17.132, 1.813, 15.836], [-4.16, 1.803, 17.424], [-4.152, 4.548, 17.506], [-13.846, 4.559, 17.481], [-9.004, 0.487, 17.473], [-18.684, 0.444, 17.499], [-8.986, 3.192, 17.502], [-18.673, 3.169, 17.523], [-13.841, 1.836, 17.557], [-1.588, 1.806, 17.88], [-11.251, 4.567, 17.873], [-16.096, 0.446, 17.892], [-6.393, 3.182, 17.898], [-16.088, 3.182, 17.921], [-6.414, 0.444, 17.884], [-11.262, 1.838, 17.941], [-1.582, 4.548, 17.954], [-12.734, 0.45, 19.633], [-12.739, 3.201, 19.641], [-7.893, 4.558, 19.627], [-3.061, 0.454, 19.621], [-7.897, 1.822, 19.604], [-3.054, 3.17, 19.616], [-17.584, 4.548, 19.612], [-17.575, 1.81, 19.645], [-10.123, 0.453, 19.966], [-10.122, 3.196, 19.971], [-5.273, 4.549, 19.955], [-0.452, 0.453, 19.965], [-5.293, 1.811, 19.95], [-0.454, 3.172, 19.976], [-14.964, 4.56, 19.969], [-14.95, 1.818, 19.995], [-11.627, 4.554, 21.706], [-11.629, 1.822, 21.692], [-6.794, 3.184, 21.68], [-1.958, 4.552, 21.684], [-6.795, 0.45, 21.685], [-1.96, 1.813, 21.696], [-16.47, 3.185, 21.693], [-16.465, 0.447, 21.696], [-9.017, 4.554, 22.08], [-9.027, 1.821, 22.057], [-4.187, 3.184, 22.062], [-18.702, 4.553, 22.07], [-4.182, 0.447, 22.064], [-18.696, 1.814, 22.087], [-13.858, 3.182, 22.067], [-13.856, 0.451, 22.074], [-10.517, 3.183, 23.792], [-10.52, 0.455, 23.793], [-5.713, 1.816, 23.802], [-0.861, 3.185, 23.793], [-5.714, 4.554, 23.781], [-0.854, 0.446, 23.8], [-15.353, 1.82, 23.806], [-15.367, 4.548, 23.797], [-7.919, 3.177, 24.137], [-7.919, 0.459, 24.136], [-3.088, 1.815, 24.13], [-17.59, 3.184, 24.131], [-3.102, 4.549, 24.133], [-17.586, 0.455, 24.137], [-12.747, 1.816, 24.17], [-12.744, 4.549, 24.155]]}}, {"contact_face": "(10-10)", "contact_strains_percent": [2.2, -2.7], "area_angstrom2": 105.9, "formula": "Al70Os108P72", "electron_barrier_eV": 0.63, "hole_barrier_eV": 1.63, "interface_energy_J_per_m2": 1.89, "k_mesh": [4, 2, 1], "largest_force_eV_per_angstrom": 0.119, "relaxation_settled": true, "thickest_mixed_layer_angstrom": 0.0, "contact_atoms": 108, "contact_atoms_over_3.6_angstrom_from_the_semiconductors": 72, "structure_from_the_learned_potential": {"lattice_angstrom": [[-7.738, 5.472, 0.0], [-3.869, -10.944, 0.0], [-0.027, 3.634, 41.539]], "species": ["Os", "Os", "Os", "Os", "Os", "Os", "Os", "Os", "Os", "Os", "Os", "Os", "Os", "Os", "Os", "Os", "Os", "Os", "Os", "Os", "Os", "Os", "Os", "Os", "Os", "Os", "Os", "Os", "Os", "Os", "Os", "Os", "Os", "Os", "Os", "Os", "P", "P", "P", "Al", "P", "Al", "Al", "P", "P", "Al", "Al", "Al", "Al", "Al", "Al", "P", "P", "P", "P", "Al", "P", "P", "P", "P", "Al", "P", "Al", "Al", "P", "Al", "Al", "Al", "Al", "Al", "Al", "Al", "P", "P", "P", "P", "P", "Al", "P", "Al", "P", "Al", "P", "Al", "P", "Al", "P", "Al", "P", "Al", "P", "Al", "P", "Al", "P", "Al", "P", "Al", "P", "Al", "P", "Al", "P", "Al", "P", "Al", "P", "Al", "P", "Al", "P", "Al", "P", "Al", "P", "Al", "P", "Al", "P", "Al", "P", "Al", "P", "Al", "P", "Al", "P", "Al", "P", "Al", "P", "Al", "P", "Al", "P", "Al", "P", "Al", "P", "Al", "P", "Al", "P", "Al", "P", "Al", "P", "P", "P", "P", "Al", "Al", "P", "Al", "P", "Al", "Al", "P", "Al", "P", "Al", "Al", "Al", "P", "P", "P", "Al", "Al", "P", "P", "Al", "Al", "Al", "P", "Al", "P", "P", "P", "Os", "Os", "Os", "Os", "Os", "Os", "Os", "Os", "Os", "Os", "Os", "Os", "Os", "Os", "Os", "Os", "Os", "Os", "Os", "Os", "Os", "Os", "Os", "Os", "Os", "Os", "Os", "Os", "Os", "Os", "Os", "Os", "Os", "Os", "Os", "Os", "Os", "Os", "Os", "Os", "Os", "Os", "Os", "Os", "Os", "Os", "Os", "Os", "Os", "Os", "Os", "Os", "Os", "Os", "Os", "Os", "Os", "Os", "Os", "Os", "Os", "Os", "Os", "Os", "Os", "Os", "Os", "Os", "Os", "Os", "Os", "Os"], "cartesian_positions_angstrom": [[-7.028, -1.398, -18.59], [-8.324, 1.035, -18.581], [-3.15, -8.711, -18.564], [-4.435, 2.86, -18.568], [-1.872, -2.014, -18.559], [-3.149, 0.422, -18.566], [-9.593, -5.644, -18.543], [-4.447, -6.263, -18.534], [-5.737, -3.833, -18.529], [-7.023, 3.164, -17.831], [-5.737, 0.728, -17.815], [-9.621, -1.102, -17.796], [-0.569, 0.118, -17.797], [-5.725, -8.402, -17.783], [-4.452, -1.697, -17.78], [-8.306, -3.516, -17.752], [-3.166, -4.135, -17.736], [-7.012, -5.957, -17.725], [-7.685, -0.193, -16.287], [-3.81, 1.63, -16.264], [-2.526, -0.775, -16.22], [-3.786, -7.539, -16.214], [-8.937, -6.868, -16.22], [-1.218, -3.235, -16.203], [-6.374, -2.574, -16.194], [-10.252, -4.442, -16.173], [-5.083, -5.062, -16.146], [-7.707, 4.338, -15.513], [-6.377, 1.912, -15.463], [-8.954, -2.287, -15.429], [-5.152, -0.439, -15.424], [-3.777, -2.894, -15.389], [-2.484, -5.391, -15.34], [-7.645, -4.69, -15.327], [-6.331, -7.25, -15.31], [-5.084, -9.691, -15.276], [-5.735, -3.658, -14.133], [-6.01, 3.696, -14.078], [-1.996, -3.537, -13.965], [-4.304, -6.42, -13.94], [-9.391, -3.97, -13.825], [-8.191, -0.409, -13.723], [-3.434, -0.075, -13.724], [-6.321, -8.852, -13.511], [-6.058, 0.758, -13.489], [-7.734, -6.326, -13.486], [-11.438, -5.269, -13.422], [-5.754, -2.668, -11.855], [-1.857, -2.649, -11.692], [-5.788, 2.638, -11.693], [-9.659, -2.826, -11.627], [-3.778, -1.306, -11.677], [-3.846, -6.892, -11.655], [-7.79, -1.444, -11.619], [-7.698, 4.205, -11.514], [-5.794, -8.153, -11.34], [-7.761, -6.889, -11.266], [-5.776, -4.036, -9.839], [-1.895, -4.092, -9.786], [-5.817, 1.336, -9.686], [-3.851, -5.426, -9.756], [-9.71, -4.091, -9.638], [-7.734, -0.033, -9.694], [-3.878, -0.019, -9.673], [-1.927, 1.304, -9.562], [-7.735, -5.356, -9.542], [-7.728, 5.443, -9.538], [-5.789, -2.734, -7.8], [-1.927, -2.766, -7.771], [-5.78, 2.716, -7.74], [-9.692, -2.689, -7.73], [-5.8, -8.18, -7.694], [-3.88, -6.785, -7.79], [-7.732, -1.373, -7.751], [-3.854, -1.388, -7.751], [-7.732, -6.815, -7.689], [-7.724, 4.053, -7.669], [-3.859, -0.012, -5.805], [-5.805, -4.088, -5.839], [-7.742, -5.448, -5.77], [-5.787, 1.355, -5.807], [-7.734, 5.475, -5.779], [-1.931, -4.114, -5.822], [-3.876, -5.463, -5.807], [-1.928, 1.366, -5.794], [-7.728, -0.004, -5.804], [-9.682, -4.086, -5.815], [-5.804, -8.208, -3.869], [-3.869, -1.368, -3.869], [-5.804, -2.736, -3.869], [-7.738, -6.84, -3.869], [-9.673, -2.736, -3.869], [-7.738, 4.104, -3.869], [-1.935, -2.736, -3.869], [-3.869, -6.84, -3.869], [-5.804, 2.736, -3.869], [-7.738, -1.368, -3.869], [-3.869, -5.472, -1.935], [-1.935, 1.368, -1.935], [-3.869, 0.0, -1.935], [-5.804, -4.104, -1.935], [-7.738, 0.0, -1.935], [-9.673, -4.104, -1.935], [-7.738, 5.472, -1.935], [-1.935, -4.104, -1.935], [-7.738, -5.472, -1.935], [-5.804, 1.368, -1.935], [-1.935, -2.736, 0.0], [-3.869, -6.84, 0.0], [-5.804, -8.208, 0.0], [-3.869, -1.368, 0.0], [-5.804, 2.736, 0.0], [-7.738, -1.368, 0.0], [-9.673, -2.736, 0.0], [-7.738, 4.104, 0.0], [-5.804, -2.736, 0.0], [-7.738, -6.84, 0.0], [-7.738, 5.472, 1.935], [-1.935, -4.104, 1.935], [-3.869, -5.472, 1.935], [-1.935, 1.368, 1.935], [-7.738, -5.472, 1.935], [-5.804, 1.368, 1.935], [-7.738, 0.0, 1.935], [-9.673, -4.104, 1.935], [-3.869, 0.0, 1.935], [-5.804, -4.104, 1.935], [-9.673, -2.736, 3.869], [-7.738, 4.104, 3.869], [-1.935, -2.736, 3.869], [-3.869, -6.84, 3.869], [-5.804, -2.736, 3.869], [-7.738, -6.84, 3.869], [-5.804, 2.736, 3.869], [-7.738, -1.368, 3.869], [-5.804, -8.208, 3.869], [-3.869, -1.368, 3.869], [-7.734, -0.016, 5.841], [-9.675, -4.098, 5.775], [-7.728, 5.443, 5.814], [-1.938, -4.118, 5.807], [-3.877, -0.036, 5.832], [-5.817, -4.059, 5.85], [-7.738, -5.454, 5.771], [-5.805, 1.343, 5.806], [-3.894, -5.442, 5.786], [-1.933, 1.308, 5.748], [-7.746, -6.918, 7.632], [-3.921, -6.84, 7.702], [-7.768, 4.055, 7.749], [-9.683, -2.63, 7.619], [-5.808, -8.248, 7.616], [-3.847, -1.368, 7.844], [-5.829, 2.702, 7.736], [-7.722, -1.311, 7.89], [-5.8, -2.705, 7.82], [-1.948, -2.783, 7.754], [-9.718, -4.172, 9.334], [-7.749, -5.431, 9.409], [-1.918, 1.446, 9.584], [-3.874, -5.58, 9.693], [-7.746, 5.352, 9.758], [-3.816, 0.066, 9.758], [-5.799, -4.174, 9.717], [-2.006, -4.197, 9.677], [-5.735, 1.411, 9.738], [-7.71, 0.05, 9.912], [-5.659, -8.023, 11.488], [-8.029, 3.475, 11.557], [-8.274, -6.136, 11.574], [-9.696, -3.604, 11.55], [-5.405, 2.65, 11.784], [-2.415, -3.171, 11.788], [-3.613, -6.722, 11.887], [-6.255, -3.706, 12.005], [-3.967, -0.816, 12.035], [-4.101, -10.002, 12.145], [-7.701, -0.933, 12.198], [-7.048, -6.972, 13.348], [-8.295, -4.531, 13.376], [-9.607, -1.97, 13.392], [-4.445, -2.67, 13.41], [-5.745, -0.174, 13.458], [-7.111, 2.28, 13.496], [-0.603, -0.841, 13.535], [-3.184, -5.041, 13.498], [-1.93, 1.588, 13.579], [-7.044, -2.343, 14.214], [-4.477, -7.194, 14.242], [-8.338, 0.147, 14.263], [-3.18, -0.513, 14.273], [-10.898, -4.147, 14.284], [-5.75, -4.818, 14.285], [-4.489, 1.944, 14.289], [-9.641, -6.595, 14.334], [-1.909, -2.947, 14.359], [-8.972, -3.237, 15.792], [-5.128, -1.414, 15.806], [-2.529, -6.266, 15.821], [-6.415, 1.023, 15.849], [-7.686, -5.682, 15.852], [-6.4, -8.107, 15.865], [-3.844, -3.853, 15.866], [-7.699, 3.448, 15.885], [-1.247, 0.412, 15.897], [-7.698, -1.113, 16.598], [-3.814, -8.395, 16.609], [-6.407, -3.542, 16.604], [-5.11, 3.142, 16.633], [-3.834, 0.706, 16.628], [-10.265, -5.363, 16.634], [-5.111, -5.99, 16.633], [-2.548, -1.717, 16.651], [-8.99, 1.323, 16.662], [-7.052, -6.889, 18.222], [-5.762, -0.209, 18.208], [-5.759, -9.317, 18.212], [-4.482, -2.628, 18.214], [-0.6, -0.806, 18.226], [-8.335, -4.454, 18.2], [-3.182, -5.07, 18.222], [-7.046, 2.227, 18.232], [-9.624, -2.025, 18.198], [-4.468, 1.919, 19.018], [-7.052, -2.33, 19.008], [-3.187, -0.502, 19.02], [-5.759, -4.758, 19.01], [-1.894, -2.938, 19.023], [-9.628, -6.582, 19.013], [-4.468, -7.195, 19.012], [-8.335, 0.093, 19.014], [-10.914, -4.146, 19.009], [-6.403, -8.11, 20.592], [-5.12, -1.418, 20.602], [-1.25, 0.412, 20.593], [-3.827, -3.848, 20.598], [-7.697, 3.446, 20.592], [-7.693, -5.668, 20.586], [-2.532, -6.285, 20.588], [-6.402, 1.005, 20.598], [-8.979, -3.236, 20.592], [-3.828, 0.705, 21.403], [-6.401, -3.543, 21.404], [-2.548, -1.716, 21.398], [-5.116, -5.976, 21.382], [-8.986, 1.312, 21.387], [-5.11, 3.141, 21.376], [-3.823, -8.404, 21.392], [-7.69, -1.115, 21.407], [-10.271, -5.366, 21.379]]}, "structure_relaxed_in_r2scan": {"lattice_angstrom": [[-7.738, 5.472, 0.0], [-3.869, -10.944, 0.0], [-0.025, 3.63, 41.51]], "species": ["Os", "Os", "Os", "Os", "Os", "Os", "Os", "Os", "Os", "Os", "Os", "Os", "Os", "Os", "Os", "Os", "Os", "Os", "Os", "Os", "Os", "Os", "Os", "Os", "Os", "Os", "Os", "Os", "Os", "Os", "Os", "Os", "Os", "Os", "Os", "Os", "P", "P", "P", "Al", "P", "Al", "Al", "P", "P", "Al", "Al", "Al", "Al", "Al", "Al", "P", "P", "P", "P", "Al", "P", "P", "P", "P", "Al", "P", "Al", "Al", "P", "Al", "Al", "Al", "Al", "Al", "Al", "Al", "P", "P", "P", "P", "P", "Al", "P", "Al", "P", "Al", "P", "Al", "P", "Al", "P", "Al", "P", "Al", "P", "Al", "P", "Al", "P", "Al", "P", "Al", "P", "Al", "P", "Al", "P", "Al", "P", "Al", "P", "Al", "P", "Al", "P", "Al", "P", "Al", "P", "Al", "P", "Al", "P", "Al", "P", "Al", "P", "Al", "P", "Al", "P", "Al", "P", "Al", "P", "Al", "P", "Al", "P", "Al", "P", "Al", "P", "Al", "P", "Al", "P", "Al", "P", "Al", "P", "P", "P", "P", "Al", "Al", "P", "Al", "P", "Al", "Al", "P", "Al", "P", "Al", "Al", "Al", "P", "P", "P", "Al", "Al", "P", "P", "Al", "Al", "Al", "P", "Al", "P", "P", "P", "Os", "Os", "Os", "Os", "Os", "Os", "Os", "Os", "Os", "Os", "Os", "Os", "Os", "Os", "Os", "Os", "Os", "Os", "Os", "Os", "Os", "Os", "Os", "Os", "Os", "Os", "Os", "Os", "Os", "Os", "Os", "Os", "Os", "Os", "Os", "Os", "Os", "Os", "Os", "Os", "Os", "Os", "Os", "Os", "Os", "Os", "Os", "Os", "Os", "Os", "Os", "Os", "Os", "Os", "Os", "Os", "Os", "Os", "Os", "Os", "Os", "Os", "Os", "Os", "Os", "Os", "Os", "Os", "Os", "Os", "Os", "Os"], "cartesian_positions_angstrom": [[-7.035, -1.388, -18.56], [-8.321, 1.036, -18.554], [-3.165, -8.7, -18.54], [-4.434, 2.854, -18.532], [-1.88, -1.999, -18.561], [-3.155, 0.431, -18.529], [-9.593, -5.638, -18.531], [-4.447, -6.262, -18.519], [-5.749, -3.828, -18.527], [-7.026, 3.175, -17.818], [-5.738, 0.737, -17.77], [-9.621, -1.093, -17.766], [-0.563, 0.121, -17.777], [-5.726, -8.4, -17.751], [-4.455, -1.696, -17.772], [-8.32, -3.514, -17.738], [-3.166, -4.132, -17.738], [-7.02, -5.957, -17.71], [-7.696, -0.198, -16.265], [-3.814, 1.621, -16.21], [-2.516, -0.772, -16.234], [-3.803, -7.514, -16.21], [-8.951, -6.852, -16.218], [-1.232, -3.221, -16.21], [-6.37, -2.577, -16.209], [-10.256, -4.436, -16.155], [-5.083, -5.034, -16.153], [-7.721, 4.337, -15.494], [-6.409, 1.942, -15.461], [-9.004, -2.286, -15.407], [-5.174, -0.421, -15.394], [-3.79, -2.891, -15.374], [-2.483, -5.375, -15.348], [-7.644, -4.676, -15.31], [-6.345, -7.214, -15.325], [-5.095, -9.693, -15.287], [-5.738, -3.609, -14.143], [-5.991, 3.708, -14.084], [-2.03, -3.523, -13.975], [-4.3, -6.399, -13.937], [-9.374, -3.962, -13.809], [-8.186, -0.509, -13.756], [-3.331, -0.196, -13.796], [-6.405, -8.854, -13.578], [-6.062, 0.744, -13.501], [-7.719, -6.294, -13.463], [-11.446, -5.245, -13.424], [-5.748, -2.659, -11.854], [-1.861, -2.66, -11.691], [-5.785, 2.628, -11.707], [-9.652, -2.816, -11.639], [-3.769, -1.3, -11.688], [-3.869, -6.909, -11.659], [-7.774, -1.432, -11.609], [-7.683, 4.175, -11.54], [-5.816, -8.184, -11.385], [-7.766, -6.902, -11.262], [-5.77, -4.035, -9.838], [-1.902, -4.101, -9.783], [-5.81, 1.338, -9.695], [-3.858, -5.441, -9.772], [-9.703, -4.094, -9.648], [-7.73, -0.026, -9.699], [-3.872, -0.025, -9.692], [-1.918, 1.294, -9.58], [-7.726, -5.359, -9.552], [-7.713, 5.428, -9.565], [-5.787, -2.74, -7.811], [-1.93, -2.771, -7.785], [-5.778, 2.714, -7.754], [-9.691, -2.695, -7.744], [-5.794, -8.187, -7.717], [-3.878, -6.788, -7.791], [-7.731, -1.375, -7.753], [-3.855, -1.387, -7.755], [-7.728, -6.819, -7.691], [-7.725, 4.05, -7.677], [-3.859, -0.014, -5.816], [-5.803, -4.087, -5.836], [-7.739, -5.452, -5.779], [-5.787, 1.358, -5.807], [-7.734, 5.473, -5.79], [-1.929, -4.111, -5.82], [-3.873, -5.466, -5.816], [-1.928, 1.368, -5.798], [-7.727, -0.006, -5.814], [-9.68, -4.087, -5.814], [-5.804, -8.208, -3.869], [-3.869, -1.368, -3.869], [-5.804, -2.736, -3.869], [-7.738, -6.84, -3.869], [-9.673, -2.736, -3.869], [-7.738, 4.104, -3.869], [-1.935, -2.736, -3.869], [-3.869, -6.84, -3.869], [-5.804, 2.736, -3.869], [-7.738, -1.368, -3.869], [-3.869, -5.472, -1.935], [-1.935, 1.368, -1.935], [-3.869, 0.0, -1.935], [-5.804, -4.104, -1.935], [-7.738, 0.0, -1.935], [-9.673, -4.104, -1.935], [-7.738, 5.472, -1.935], [-1.935, -4.104, -1.935], [-7.738, -5.472, -1.935], [-5.804, 1.368, -1.935], [-1.935, -2.736, 0.0], [-3.869, -6.84, 0.0], [-5.804, -8.208, 0.0], [-3.869, -1.368, 0.0], [-5.804, 2.736, 0.0], [-7.738, -1.368, 0.0], [-9.673, -2.736, 0.0], [-7.738, 4.104, 0.0], [-5.804, -2.736, 0.0], [-7.738, -6.84, 0.0], [-7.738, 5.472, 1.935], [-1.935, -4.104, 1.935], [-3.869, -5.472, 1.935], [-1.935, 1.368, 1.935], [-7.738, -5.472, 1.935], [-5.804, 1.368, 1.935], [-7.738, 0.0, 1.935], [-9.673, -4.104, 1.935], [-3.869, 0.0, 1.935], [-5.804, -4.104, 1.935], [-9.673, -2.736, 3.869], [-7.738, 4.104, 3.869], [-1.935, -2.736, 3.869], [-3.869, -6.84, 3.869], [-5.804, -2.736, 3.869], [-7.738, -6.84, 3.869], [-5.804, 2.736, 3.869], [-7.738, -1.368, 3.869], [-5.804, -8.208, 3.869], [-3.869, -1.368, 3.869], [-7.729, -0.015, 5.851], [-9.671, -4.096, 5.775], [-7.726, 5.445, 5.826], [-1.936, -4.116, 5.807], [-3.879, -0.036, 5.844], [-5.818, -4.057, 5.849], [-7.734, -5.457, 5.788], [-5.802, 1.349, 5.808], [-3.894, -5.441, 5.798], [-1.933, 1.311, 5.751], [-7.735, -6.923, 7.649], [-3.913, -6.831, 7.712], [-7.758, 4.062, 7.762], [-9.674, -2.624, 7.627], [-5.791, -8.257, 7.639], [-3.85, -1.372, 7.841], [-5.821, 2.698, 7.755], [-7.716, -1.301, 7.891], [-5.806, -2.713, 7.834], [-1.941, -2.774, 7.76], [-9.717, -4.173, 9.332], [-7.766, -5.454, 9.451], [-1.897, 1.43, 9.609], [-3.864, -5.558, 9.707], [-7.736, 5.355, 9.773], [-3.812, 0.061, 9.759], [-5.82, -4.179, 9.726], [-1.986, -4.174, 9.679], [-5.719, 1.422, 9.753], [-7.701, 0.066, 9.918], [-5.664, -7.991, 11.496], [-8.008, 3.473, 11.57], [-8.355, -6.133, 11.638], [-9.684, -3.574, 11.534], [-5.289, 2.532, 11.862], [-2.396, -3.257, 11.833], [-3.591, -6.712, 11.875], [-6.26, -3.678, 12.008], [-3.988, -0.805, 12.045], [-4.085, -9.989, 12.151], [-7.696, -0.888, 12.212], [-7.058, -6.974, 13.358], [-8.309, -4.496, 13.394], [-9.602, -1.959, 13.383], [-4.44, -2.656, 13.422], [-5.748, -0.175, 13.447], [-7.136, 2.299, 13.456], [-0.631, -0.812, 13.53], [-3.223, -5.039, 13.478], [-1.944, 1.585, 13.562], [-7.041, -2.32, 14.226], [-4.48, -7.188, 14.226], [-8.326, 0.142, 14.281], [-3.192, -0.501, 14.283], [-10.913, -4.132, 14.286], [-5.763, -4.794, 14.28], [-4.476, 1.943, 14.304], [-9.646, -6.606, 14.278], [-1.915, -2.951, 14.34], [-8.982, -3.237, 15.778], [-5.127, -1.412, 15.812], [-2.542, -6.265, 15.806], [-6.413, 1.019, 15.844], [-7.687, -5.682, 15.818], [-6.391, -8.104, 15.845], [-3.843, -3.846, 15.836], [-7.697, 3.455, 15.843], [-1.25, 0.422, 15.889], [-7.708, -1.112, 16.601], [-3.815, -8.387, 16.603], [-6.407, -3.543, 16.593], [-5.115, 3.147, 16.598], [-3.839, 0.72, 16.634], [-10.265, -5.37, 16.599], [-5.127, -5.977, 16.609], [-2.544, -1.718, 16.627], [-8.993, 1.33, 16.636], [-7.059, -6.882, 18.197], [-5.77, -0.205, 18.2], [-5.763, -9.314, 18.208], [-4.48, -2.628, 18.199], [-0.601, -0.808, 18.212], [-8.34, -4.45, 18.183], [-3.183, -5.064, 18.2], [-7.052, 2.237, 18.206], [-9.628, -2.024, 18.192], [-4.478, 1.929, 19.009], [-7.05, -2.328, 19.002], [-3.192, -0.5, 19.016], [-5.762, -4.761, 19.0], [-1.899, -2.934, 19.016], [-9.632, -6.576, 18.997], [-4.473, -7.188, 19.001], [-8.341, 0.103, 19.007], [-10.913, -4.146, 18.995], [-6.409, -8.104, 20.575], [-5.122, -1.417, 20.585], [-1.252, 0.413, 20.576], [-3.831, -3.849, 20.586], [-7.698, 3.451, 20.576], [-7.7, -5.666, 20.573], [-2.539, -6.275, 20.57], [-6.41, 1.015, 20.582], [-8.977, -3.235, 20.573], [-3.835, 0.708, 21.384], [-6.406, -3.541, 21.399], [-2.547, -1.716, 21.389], [-5.122, -5.974, 21.379], [-8.99, 1.322, 21.383], [-5.118, 3.149, 21.378], [-3.825, -8.4, 21.372], [-7.695, -1.115, 21.388], [-10.273, -5.365, 21.363]]}}], "notes_on_the_results": {"notes": ["the search could add or remove atoms at the chemical potentials given, as if from a reservoir, and the interface energy includes what that gained; had the two crystals been their only source, with pure elements left over, the same cells would give 1.82 J/m², or less if those elements reacted in turn"]}, "run_times": ["structure search with the learned potential PET-MAD, 6 runs (146 to 278 atoms): 918 to 1,579 s each on 16 vCPUs (AMD EPYC).", "r²SCAN relaxation in our DFT code (206 atoms): 259 s on 16 vCPUs (AMD EPYC).", "r²SCAN single point in our DFT code (206 atoms): 751 s on 16 vCPUs (AMD EPYC).", "r²SCAN relaxation in our DFT code, 3 runs (250 to 278 atoms): 170 to 896 s each on 60 vCPUs (AMD EPYC, Intel Xeon).", "r²SCAN single point in our DFT code, 3 runs (250 to 278 atoms): 147 to 423 s each on 60 vCPUs (AMD EPYC, Intel Xeon)."]}